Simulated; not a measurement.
{"material": "Bi in Au at 750 K", "family": "solutes at the grain boundaries of liners, plugs and other chip metals", "design": {"metal": "Au", "solute": "Bi", "kelvin": 750}, "subject": "A solute's segregation to high-angle grain boundaries of a metal", "method": "The DFT code: r²SCAN with PAW at 420 eV and Gaussian smearing of 0.2 eV, extrapolated to none, with spin where the host is Co, and a starting spin on solutes that may keep one. One solute lies in a crystal of 96 to 128 atoms, or at one of three high-angle boundaries in a periodic bicrystal of 80 to 112. The learned potential PET-OMat (or PET-MAD, for Ti, and for O and F in Co, Mo and W) picks up to four sites at each, and DFT relaxes them. The boundaries' widths, the harmonic vibrations and the thermal expansion come from such a potential. White and Coghlan's isotherm combines the sites. Each energy is corrected, from DFT's stress, for the strain that the cell would release if the grain could swell or the boundary widen. The boundary's stiffness is the potential's.", "check_against_measurements": {"summary": "No usable free energy of one solute was found measured in any of these metals, so the checks are on others. On fourteen pairs in Cu, Ni, Al, Pt and Nb, the change between two solutes was 0.28 eV off, against 0.46 for predicting no change, and on ten in Fe it was 0.55 against 0.35, mostly since P and S were 1.1 and 0.7 eV too strong, with nearly every large change in the right direction. The measured values were about 0.6 of ours, so the error grows with the strength. Four pairs in hcp metals were checked, which is too few for a verdict. Ca and Y in Mg (−0.37 and −0.25 eV) were near the −0.32 and −0.27 that we derived from single boundaries' profiles (Mouhib 2024, whose own value from the peak is about −0.16, and Robson 2016). Co and Cr in Zr were too strong by 1.2 and 0.5 eV, against tracer diffusion's −0.07 and 0 (Corvalán Moya 2007), and the cause is unchecked. In an as-grown Ru film, which needn't be at equilibrium, one impurity that segregates in our calculation wasn't enriched at the boundaries (Wang and co-workers). Nothing checks the deepest site or the added volume, and the clean boundaries' energies, which the reports print, failed a check against hot metals, by threefold in W and Mo.", "properties": {"free energy of segregation to the boundaries": {"bar": "unchecked", "least_change_taken_as_resolved": "0.7 eV"}}, "failed": {"a clean boundary's energy": "an error in a change of 0.60 in the logarithm, against a bar of 0.30 and 0.50 for predicting no change"}}, "limits": "Three ordered boundaries stand for a polycrystal's. The sites fill independently, so solutes neither attract nor repel one another, beyond their own images 5 to 10 Å away. Whether the solute would dissolve or precipitate isn't tested. A site is set aside if the boundary rebuilds around it and stays so without the solute. In the small cell one grain can slide about 1 Å towards a solute. Such sites are kept, and their number is rough. A solute with no preference comes out near −0.05 eV, since the sites that are counted can make several monolayers. The boundaries in Ti, hcp Co and Au include twins or other boundaries of low energy, since some that are more general rebuild in the potential. r²SCAN in the DFT code gives hcp Co a fault of −75 mJ/m², against a measured 27 (Korner 1983), and magnetises Pd, which is held nonmagnetic here. The causes are unchecked. A solute with spin starts from one state in each cell, and no lower one is sought. In test cells of non-magnetic metals, of which only Cu's had a grain boundary, other starts lowered none by more than 0.13 eV, except Co in Au (0.7 eV). At the twist boundaries of Ti and hcp Co, the k-mesh lacks some of the cell's symmetry along its long axis, which the DFT code may warn of. The effect wasn't measured.", "values": [{"property": "volume that one dissolved atom adds", "value": 11.326, "unit": "Å³"}, {"property": "free energy of segregation to the boundaries", "value": -0.439, "unit": "eV"}, {"property": "segregation energy at the deepest site that was calculated", "value": -0.752, "unit": "eV"}], "free_energy_of_segregation_eV_by_kelvin": {"400": -0.51, "500": -0.489, "600": -0.468, "700": -0.448, "800": -0.429, "900": -0.412}, "report": "Au is fcc here, with a = 4.124 Å and a bulk modulus of 153 GPa.\nIn the grain, Bi (in place of one Au, 12 neighbours at 3.00 Å and the next at 4.12) changes the volume by +11.33 Å³, or +65% of one Au atom's. The learned potential PET-OMat relaxed that cell, and r²SCAN relaxed it further.\nThe energy to move one Bi from the grain to each site, without vibrations, so that a negative one attracts it. The learned potential PET-OMat picked and first relaxed these sites, and r²SCAN in the DFT code relaxed them further wherever its forces asked for that. A site's number names a place in that clean boundary, and is the same for every solute in this metal. Its count can take in other sites that are nearly alike.\n  Σ9(221) tilt, clean 0.28 J/m² at 0 K:\n    -0.40 eV, counted as 7.8 sites/nm² (in place of one Au, 0.3 Å from site 3, with like sites only 2.92 Å apart, 11 neighbours at 2.81–3.34 Å and the next at 3.82)\n    -0.30 eV, counted as 3.9 sites/nm² (in place of one Au, 0.3 Å from site 4, with like sites only 2.92 Å apart, 12 neighbours at 2.91–3.26 Å and the next at 3.77)\n    -0.22 eV, counted as 7.8 sites/nm² (in place of one Au, 0.2 Å from site 6, with like sites only 2.92 Å apart, 11 neighbours at 2.90–3.17 Å and the next at 3.91)\n  Σ11(113) tilt, clean 0.12 J/m² at 0 K:\n    -0.32 eV, counted as 7.1 sites/nm² (in place of one Au, 0.1 Å from site 3, with like sites only 2.92 Å apart, 12 neighbours at 2.97–3.10 Å and the next at 4.07)\n    -0.27 eV, counted as 14.2 sites/nm² (in place of one Au, 0.2 Å from site 1, with like sites only 2.75 Å apart, 11 neighbours at 2.81–3.12 Å and the next at 3.92)\n    -0.09 eV, counted as 14.2 sites/nm² (in place of one Au, 0.1 Å from site 2, with like sites only 2.92 Å apart, 12 neighbours at 2.95–3.06 Å and the next at 4.05)\n  Σ5(100) twist, clean 0.32 J/m² at 0 K:\n    -0.75 eV, counted as 4.7 sites/nm² (in place of one Au, 0.0 Å from site 2, 12 neighbours at 3.00–3.20 Å and the next at 4.04)\n    -0.58 eV, counted as 18.8 sites/nm² (in place of one Au, 0.3 Å from site 1, with like sites only 2.70 Å apart, 11 neighbours at 2.79–3.41 Å and the next at 3.70)\n    -0.26 eV, counted as 14.1 sites/nm² (in place of one Au, 0.5 Å from site 4, with like sites only 2.85 Å apart, 12 neighbours at 2.87–3.37 Å and the next at 3.85)\n    Sites set aside, since the metal stayed rebuilt in the potential once the solute was gone: 1.\nTo the three boundaries together, at 750 K and a quarter of a monolayer, the free energy of segregation is -0.44 eV. It would be -0.57 without the vibrations and thermal expansion, which are the learned potential's, on the structures that it relaxed.", "cells": [{"cell": "clean grain", "dft_version": "0.2.0", "k_mesh": [6, 6, 6], "energy_eV": -1421658.4147126144, "stress_GPa": [[-0.0061, 0.0, 0.0], [0.0, -0.0061, 0.0], [0.0, 0.0, -0.0061]], "total_site_moment_bohr_magnetons": 0.0, "start_made_by": "the ideal lattice", "start_angstrom": {"symbols": ["Au", "Au", "Au", "Au", "Au", "Au", "Au", "Au", "Au", "Au", "Au", "Au", "Au", "Au", "Au", "Au", "Au", "Au", "Au", "Au", "Au", "Au", "Au", "Au", "Au", "Au", "Au", "Au", "Au", "Au", "Au", "Au", "Au", "Au", "Au", "Au", "Au", "Au", "Au", "Au", "Au", "Au", "Au", "Au", "Au", "Au", "Au", "Au", "Au", "Au", "Au", "Au", "Au", "Au", "Au", "Au", "Au", "Au", "Au", "Au", "Au", "Au", "Au", "Au", "Au", "Au", "Au", "Au", "Au", "Au", "Au", "Au", "Au", "Au", "Au", "Au", "Au", "Au", "Au", "Au", "Au", "Au", "Au", "Au", "Au", "Au", "Au", "Au", "Au", "Au", "Au", "Au", "Au", "Au", "Au", "Au", "Au", "Au", "Au", "Au", "Au", "Au", "Au", "Au", "Au", "Au", "Au", "Au"], "cell": [[12.3729, 0.0, 0.0], [0.0, 12.3729, 0.0], [0.0, 0.0, 12.3729]], "positions": [[0.0, 0.0, 0.0], [0.0, 2.06215, 2.06215], [2.06215, 0.0, 2.06215], [2.06215, 2.06215, 0.0], [0.0, 0.0, 4.1243], [0.0, 2.06215, 6.18645], [2.06215, 0.0, 6.18645], [2.06215, 2.06215, 4.1243], [0.0, 0.0, 8.2486], [0.0, 2.06215, 10.31075], [2.06215, 0.0, 10.31075], [2.06215, 2.06215, 8.2486], [0.0, 4.1243, 0.0], [0.0, 6.18645, 2.06215], [2.06215, 4.1243, 2.06215], [2.06215, 6.18645, 0.0], [0.0, 4.1243, 4.1243], [0.0, 6.18645, 6.18645], [2.06215, 4.1243, 6.18645], [2.06215, 6.18645, 4.1243], [0.0, 4.1243, 8.2486], [0.0, 6.18645, 10.31075], [2.06215, 4.1243, 10.31075], [2.06215, 6.18645, 8.2486], [0.0, 8.2486, 0.0], [0.0, 10.31075, 2.06215], [2.06215, 8.2486, 2.06215], [2.06215, 10.31075, 0.0], [0.0, 8.2486, 4.1243], [0.0, 10.31075, 6.18645], [2.06215, 8.2486, 6.18645], [2.06215, 10.31075, 4.1243], [0.0, 8.2486, 8.2486], [0.0, 10.31075, 10.31075], [2.06215, 8.2486, 10.31075], [2.06215, 10.31075, 8.2486], [4.1243, 0.0, 0.0], [4.1243, 2.06215, 2.06215], [6.18645, 0.0, 2.06215], [6.18645, 2.06215, 0.0], [4.1243, 0.0, 4.1243], [4.1243, 2.06215, 6.18645], [6.18645, 0.0, 6.18645], [6.18645, 2.06215, 4.1243], [4.1243, 0.0, 8.2486], [4.1243, 2.06215, 10.31075], [6.18645, 0.0, 10.31075], [6.18645, 2.06215, 8.2486], [4.1243, 4.1243, 0.0], [4.1243, 6.18645, 2.06215], [6.18645, 4.1243, 2.06215], [6.18645, 6.18645, 0.0], [4.1243, 4.1243, 4.1243], [4.1243, 6.18645, 6.18645], [6.18645, 4.1243, 6.18645], [6.18645, 6.18645, 4.1243], [4.1243, 4.1243, 8.2486], [4.1243, 6.18645, 10.31075], [6.18645, 4.1243, 10.31075], [6.18645, 6.18645, 8.2486], [4.1243, 8.2486, 0.0], [4.1243, 10.31075, 2.06215], [6.18645, 8.2486, 2.06215], [6.18645, 10.31075, 0.0], [4.1243, 8.2486, 4.1243], [4.1243, 10.31075, 6.18645], [6.18645, 8.2486, 6.18645], [6.18645, 10.31075, 4.1243], [4.1243, 8.2486, 8.2486], [4.1243, 10.31075, 10.31075], [6.18645, 8.2486, 10.31075], [6.18645, 10.31075, 8.2486], [8.2486, 0.0, 0.0], [8.2486, 2.06215, 2.06215], [10.31075, 0.0, 2.06215], [10.31075, 2.06215, 0.0], [8.2486, 0.0, 4.1243], [8.2486, 2.06215, 6.18645], [10.31075, 0.0, 6.18645], [10.31075, 2.06215, 4.1243], [8.2486, 0.0, 8.2486], [8.2486, 2.06215, 10.31075], [10.31075, 0.0, 10.31075], [10.31075, 2.06215, 8.2486], [8.2486, 4.1243, 0.0], [8.2486, 6.18645, 2.06215], [10.31075, 4.1243, 2.06215], [10.31075, 6.18645, 0.0], [8.2486, 4.1243, 4.1243], [8.2486, 6.18645, 6.18645], [10.31075, 4.1243, 6.18645], [10.31075, 6.18645, 4.1243], [8.2486, 4.1243, 8.2486], [8.2486, 6.18645, 10.31075], [10.31075, 4.1243, 10.31075], [10.31075, 6.18645, 8.2486], [8.2486, 8.2486, 0.0], [8.2486, 10.31075, 2.06215], [10.31075, 8.2486, 2.06215], [10.31075, 10.31075, 0.0], [8.2486, 8.2486, 4.1243], [8.2486, 10.31075, 6.18645], [10.31075, 8.2486, 6.18645], [10.31075, 10.31075, 4.1243], [8.2486, 8.2486, 8.2486], [8.2486, 10.31075, 10.31075], [10.31075, 8.2486, 10.31075], [10.31075, 10.31075, 8.2486]]}, "relaxed_by_dft_angstrom": {"symbols": ["Au", "Au", "Au", "Au", "Au", "Au", "Au", "Au", "Au", "Au", "Au", "Au", "Au", "Au", "Au", "Au", "Au", "Au", "Au", "Au", "Au", "Au", "Au", "Au", "Au", "Au", "Au", "Au", "Au", "Au", "Au", "Au", "Au", "Au", "Au", "Au", "Au", "Au", "Au", "Au", "Au", "Au", "Au", "Au", "Au", "Au", "Au", "Au", "Au", "Au", "Au", "Au", "Au", "Au", "Au", "Au", "Au", "Au", "Au", "Au", "Au", "Au", "Au", "Au", "Au", "Au", "Au", "Au", "Au", "Au", "Au", "Au", "Au", "Au", "Au", "Au", "Au", "Au", "Au", "Au", "Au", "Au", "Au", "Au", "Au", "Au", "Au", "Au", "Au", "Au", "Au", "Au", "Au", "Au", "Au", "Au", "Au", "Au", "Au", "Au", "Au", "Au", "Au", "Au", "Au", "Au", "Au", "Au"], "cell": [[12.3729, 0.0, 0.0], [0.0, 12.3729, 0.0], [0.0, 0.0, 12.3729]], "positions": [[0.0, 0.0, 0.0], [0.0, 2.06215, 2.06215], [2.06215, 0.0, 2.06215], [2.06215, 2.06215, 0.0], [0.0, 0.0, 4.1243], [0.0, 2.06215, 6.18645], [2.06215, 0.0, 6.18645], [2.06215, 2.06215, 4.1243], [0.0, 0.0, 8.2486], [0.0, 2.06215, 10.31075], [2.06215, 0.0, 10.31075], [2.06215, 2.06215, 8.2486], [0.0, 4.1243, 0.0], [0.0, 6.18645, 2.06215], [2.06215, 4.1243, 2.06215], [2.06215, 6.18645, 0.0], [0.0, 4.1243, 4.1243], [0.0, 6.18645, 6.18645], [2.06215, 4.1243, 6.18645], [2.06215, 6.18645, 4.1243], [0.0, 4.1243, 8.2486], [0.0, 6.18645, 10.31075], [2.06215, 4.1243, 10.31075], [2.06215, 6.18645, 8.2486], [0.0, 8.2486, 0.0], [0.0, 10.31075, 2.06215], [2.06215, 8.2486, 2.06215], [2.06215, 10.31075, 0.0], [0.0, 8.2486, 4.1243], [0.0, 10.31075, 6.18645], [2.06215, 8.2486, 6.18645], [2.06215, 10.31075, 4.1243], [0.0, 8.2486, 8.2486], [0.0, 10.31075, 10.31075], [2.06215, 8.2486, 10.31075], [2.06215, 10.31075, 8.2486], [4.1243, 0.0, 0.0], [4.1243, 2.06215, 2.06215], [6.18645, 0.0, 2.06215], [6.18645, 2.06215, 0.0], [4.1243, 0.0, 4.1243], [4.1243, 2.06215, 6.18645], [6.18645, 0.0, 6.18645], [6.18645, 2.06215, 4.1243], [4.1243, 0.0, 8.2486], [4.1243, 2.06215, 10.31075], [6.18645, 0.0, 10.31075], [6.18645, 2.06215, 8.2486], [4.1243, 4.1243, 0.0], [4.1243, 6.18645, 2.06215], [6.18645, 4.1243, 2.06215], [6.18645, 6.18645, 0.0], [4.1243, 4.1243, 4.1243], [4.1243, 6.18645, 6.18645], [6.18645, 4.1243, 6.18645], [6.18645, 6.18645, 4.1243], [4.1243, 4.1243, 8.2486], [4.1243, 6.18645, 10.31075], [6.18645, 4.1243, 10.31075], [6.18645, 6.18645, 8.2486], [4.1243, 8.2486, 0.0], [4.1243, 10.31075, 2.06215], [6.18645, 8.2486, 2.06215], [6.18645, 10.31075, 0.0], [4.1243, 8.2486, 4.1243], [4.1243, 10.31075, 6.18645], [6.18645, 8.2486, 6.18645], [6.18645, 10.31075, 4.1243], [4.1243, 8.2486, 8.2486], [4.1243, 10.31075, 10.31075], [6.18645, 8.2486, 10.31075], [6.18645, 10.31075, 8.2486], [8.2486, 0.0, 0.0], [8.2486, 2.06215, 2.06215], [10.31075, 0.0, 2.06215], [10.31075, 2.06215, 0.0], [8.2486, 0.0, 4.1243], [8.2486, 2.06215, 6.18645], [10.31075, 0.0, 6.18645], [10.31075, 2.06215, 4.1243], [8.2486, 0.0, 8.2486], [8.2486, 2.06215, 10.31075], [10.31075, 0.0, 10.31075], [10.31075, 2.06215, 8.2486], [8.2486, 4.1243, 0.0], [8.2486, 6.18645, 2.06215], [10.31075, 4.1243, 2.06215], [10.31075, 6.18645, 0.0], [8.2486, 4.1243, 4.1243], [8.2486, 6.18645, 6.18645], [10.31075, 4.1243, 6.18645], [10.31075, 6.18645, 4.1243], [8.2486, 4.1243, 8.2486], [8.2486, 6.18645, 10.31075], [10.31075, 4.1243, 10.31075], [10.31075, 6.18645, 8.2486], [8.2486, 8.2486, 0.0], [8.2486, 10.31075, 2.06215], [10.31075, 8.2486, 2.06215], [10.31075, 10.31075, 0.0], [8.2486, 8.2486, 4.1243], [8.2486, 10.31075, 6.18645], [10.31075, 8.2486, 6.18645], [10.31075, 10.31075, 4.1243], [8.2486, 8.2486, 8.2486], [8.2486, 10.31075, 10.31075], [10.31075, 8.2486, 10.31075], [10.31075, 10.31075, 8.2486]]}}, {"cell": "grain with one Bi", "site": "in place of one Au, 12 neighbours at 3.00 Å and the next at 4.12", "energy_from_the_grain_eV": 0.0, "k_mesh": [6, 6, 6], "energy_eV": -1420905.228588568, "stress_GPa": [[-0.9198, -0.0, -0.0], [-0.0, -0.9198, -0.0], [-0.0, -0.0, -0.9198]], "total_site_moment_bohr_magnetons": 0.0, "start_made_by": "relaxation in the learned potential PET-OMat", "start_angstrom": {"symbols": ["Bi", "Au", "Au", "Au", "Au", "Au", "Au", "Au", "Au", "Au", "Au", "Au", "Au", "Au", "Au", "Au", "Au", "Au", "Au", "Au", "Au", "Au", "Au", "Au", "Au", "Au", "Au", "Au", "Au", "Au", "Au", "Au", "Au", "Au", "Au", "Au", "Au", "Au", "Au", "Au", "Au", "Au", "Au", "Au", "Au", "Au", "Au", "Au", "Au", "Au", "Au", "Au", "Au", "Au", "Au", "Au", "Au", "Au", "Au", "Au", "Au", "Au", "Au", "Au", "Au", "Au", "Au", "Au", "Au", "Au", "Au", "Au", "Au", "Au", "Au", "Au", "Au", "Au", "Au", "Au", "Au", "Au", "Au", "Au", "Au", "Au", "Au", "Au", "Au", "Au", "Au", "Au", "Au", "Au", "Au", "Au", "Au", "Au", "Au", "Au", "Au", "Au", "Au", "Au", "Au", "Au", "Au", "Au"], "cell": [[12.3729, 0.0, 0.0], [0.0, 12.3729, 0.0], [0.0, 0.0, 12.3729]], "positions": [[0.001142, 0.002503, 0.005775], [0.001142, 2.131027, 2.134299], [2.129666, 0.002503, 2.134299], [2.129666, 2.131027, 0.005775], [0.001142, 0.002503, 4.115038], [0.001142, 2.059669, 6.192225], [2.058307, 0.002503, 6.192225], [2.073823, 2.075184, 4.149058], [0.001142, 0.002503, 8.269412], [0.001142, 2.131027, 10.250151], [2.129666, 0.002503, 10.250151], [2.073823, 2.075184, 8.235392], [0.001142, 4.111766, 0.005775], [0.001142, 6.188953, 2.062941], [2.073823, 4.145786, 2.078456], [2.058307, 6.188953, 0.005775], [0.001142, 4.155578, 4.15885], [0.001142, 6.188953, 6.192225], [2.071092, 4.131105, 6.192225], [2.071092, 6.188953, 4.134377], [0.001142, 4.155578, 8.2256], [0.001142, 6.188953, 10.321509], [2.073823, 4.145786, 10.305994], [2.071092, 6.188953, 8.250073], [0.001142, 8.26614, 0.005775], [0.001142, 10.246879, 2.134299], [2.073823, 8.23212, 2.078456], [2.129666, 10.246879, 0.005775], [0.001142, 8.222328, 4.15885], [0.001142, 10.318237, 6.192225], [2.071092, 8.246802, 6.192225], [2.073823, 10.302722, 4.149058], [0.001142, 8.222328, 8.2256], [0.001142, 10.246879, 10.250151], [2.073823, 8.23212, 10.305994], [2.073823, 10.302722, 8.235392], [4.110405, 0.002503, 0.005775], [4.144425, 2.075184, 2.078456], [6.187592, 0.002503, 2.062941], [6.187592, 2.059669, 0.005775], [4.154217, 0.002503, 4.15885], [4.129743, 2.072453, 6.192225], [6.187592, 0.002503, 6.192225], [6.187592, 2.072453, 4.134377], [4.154217, 0.002503, 8.2256], [4.144425, 2.075184, 10.305994], [6.187592, 0.002503, 10.321509], [6.187592, 2.072453, 8.250073], [4.154217, 4.155578, 0.005775], [4.129743, 6.188953, 2.075725], [6.187592, 4.131105, 2.075725], [6.187592, 6.188953, 0.005775], [4.129855, 4.131217, 4.134489], [4.129975, 6.188953, 6.192225], [6.187592, 4.131336, 6.192225], [6.187592, 6.188953, 4.134608], [4.129855, 4.131217, 8.249961], [4.129743, 6.188953, 10.308725], [6.187592, 4.131105, 10.308725], [6.187592, 6.188953, 8.249842], [4.154217, 8.222328, 0.005775], [4.144425, 10.302722, 2.078456], [6.187592, 8.246802, 2.075725], [6.187592, 10.318237, 0.005775], [4.129855, 8.24669, 4.134489], [4.129743, 10.305453, 6.192225], [6.187592, 8.24657, 6.192225], [6.187592, 10.305453, 4.134377], [4.129855, 8.24669, 8.249961], [4.144425, 10.302722, 10.305994], [6.187592, 8.246802, 10.308725], [6.187592, 10.305453, 8.250073], [8.264778, 0.002503, 0.005775], [8.230758, 2.075184, 2.078456], [10.245517, 0.002503, 2.134299], [10.245517, 2.131027, 0.005775], [8.220966, 0.002503, 4.15885], [8.24544, 2.072453, 6.192225], [10.316876, 0.002503, 6.192225], [10.30136, 2.075184, 4.149058], [8.220966, 0.002503, 8.2256], [8.230758, 2.075184, 10.305994], [10.245517, 0.002503, 10.250151], [10.30136, 2.075184, 8.235392], [8.220966, 4.155578, 0.005775], [8.24544, 6.188953, 2.075725], [10.30136, 4.145786, 2.078456], [10.316876, 6.188953, 0.005775], [8.245328, 4.131217, 4.134489], [8.245208, 6.188953, 6.192225], [10.304091, 4.131105, 6.192225], [10.304091, 6.188953, 4.134377], [8.245328, 4.131217, 8.249961], [8.24544, 6.188953, 10.308725], [10.30136, 4.145786, 10.305994], [10.304091, 6.188953, 8.250073], [8.220966, 8.222328, 0.005775], [8.230758, 10.302722, 2.078456], [10.30136, 8.23212, 2.078456], [10.245517, 10.246879, 0.005775], [8.245328, 8.24669, 4.134489], [8.24544, 10.305453, 6.192225], [10.304091, 8.246802, 6.192225], [10.30136, 10.302722, 4.149058], [8.245328, 8.24669, 8.249961], [8.230758, 10.302722, 10.305994], [10.30136, 8.23212, 10.305994], [10.30136, 10.302722, 8.235392]]}, "relaxed_by_dft_angstrom": {"symbols": ["Bi", "Au", "Au", "Au", "Au", "Au", "Au", "Au", "Au", "Au", "Au", "Au", "Au", "Au", "Au", "Au", "Au", "Au", "Au", "Au", "Au", "Au", "Au", "Au", "Au", "Au", "Au", "Au", "Au", "Au", "Au", "Au", "Au", "Au", "Au", "Au", "Au", "Au", "Au", "Au", "Au", "Au", "Au", "Au", "Au", "Au", "Au", "Au", "Au", "Au", "Au", "Au", "Au", "Au", "Au", "Au", "Au", "Au", "Au", "Au", "Au", "Au", "Au", "Au", "Au", "Au", "Au", "Au", "Au", "Au", "Au", "Au", "Au", "Au", "Au", "Au", "Au", "Au", "Au", "Au", "Au", "Au", "Au", "Au", "Au", "Au", "Au", "Au", "Au", "Au", "Au", "Au", "Au", "Au", "Au", "Au", "Au", "Au", "Au", "Au", "Au", "Au", "Au", "Au", "Au", "Au", "Au", "Au"], "cell": [[12.3729, 0.0, 0.0], [0.0, 12.3729, 0.0], [0.0, 0.0, 12.3729]], "positions": [[0.001142, 0.002503, 0.005775], [0.001142, 2.123732, 2.127004], [2.12237, 0.002503, 2.127004], [2.12237, 2.123732, 0.005775], [0.001142, 0.002503, 4.123432], [0.001142, 2.062196, 6.192225], [2.060835, 0.002503, 6.192225], [2.073243, 2.074605, 4.146803], [0.001142, 0.002503, 8.261018], [0.001142, 2.123732, 10.257446], [2.12237, 0.002503, 10.257446], [2.073243, 2.074605, 8.237647], [0.001142, 4.12016, 0.005775], [0.001142, 6.188953, 2.065468], [2.073243, 4.143531, 2.077877], [2.060835, 6.188953, 0.005775], [0.001142, 4.1508, 4.154072], [0.001142, 6.188953, 6.192225], [2.069695, 4.130866, 6.192225], [2.069695, 6.188953, 4.134138], [0.001142, 4.1508, 8.230378], [0.001142, 6.188953, 10.318982], [2.073243, 4.143531, 10.306573], [2.069695, 6.188953, 8.250312], [0.001142, 8.257746, 0.005775], [0.001142, 10.254174, 2.127004], [2.073243, 8.234375, 2.077877], [2.12237, 10.254174, 0.005775], [0.001142, 8.227106, 4.154072], [0.001142, 10.31571, 6.192225], [2.069695, 8.24704, 6.192225], [2.073243, 10.303301, 4.146803], [0.001142, 8.227106, 8.230378], [0.001142, 10.254174, 10.257446], [2.073243, 8.234375, 10.306573], [2.073243, 10.303301, 8.237647], [4.118799, 0.002503, 0.005775], [4.14217, 2.074605, 2.077877], [6.187592, 0.002503, 2.065468], [6.187592, 2.062196, 0.005775], [4.149439, 0.002503, 4.154072], [4.129505, 2.071056, 6.192225], [6.187592, 0.002503, 6.192225], [6.187592, 2.071056, 4.134138], [4.149439, 0.002503, 8.230378], [4.14217, 2.074605, 10.306573], [6.187592, 0.002503, 10.318982], [6.187592, 2.071056, 8.250312], [4.149439, 4.1508, 0.005775], [4.129505, 6.188953, 2.074328], [6.187592, 4.130866, 2.074328], [6.187592, 6.188953, 0.005775], [4.129794, 4.131155, 4.134427], [4.128992, 6.188953, 6.192225], [6.187592, 4.130353, 6.192225], [6.187592, 6.188953, 4.133625], [4.129794, 4.131155, 8.250023], [4.129505, 6.188953, 10.310122], [6.187592, 4.130866, 10.310122], [6.187592, 6.188953, 8.250825], [4.149439, 8.227106, 0.005775], [4.14217, 10.303301, 2.077877], [6.187592, 8.24704, 2.074328], [6.187592, 10.31571, 0.005775], [4.129794, 8.246751, 4.134427], [4.129505, 10.30685, 6.192225], [6.187592, 8.247553, 6.192225], [6.187592, 10.30685, 4.134138], [4.129794, 8.246751, 8.250023], [4.14217, 10.303301, 10.306573], [6.187592, 8.24704, 10.310122], [6.187592, 10.30685, 8.250312], [8.256385, 0.002503, 0.005775], [8.233014, 2.074605, 2.077877], [10.252813, 0.002503, 2.127004], [10.252813, 2.123732, 0.005775], [8.225745, 0.002503, 4.154072], [8.245678, 2.071056, 6.192225], [10.314348, 0.002503, 6.192225], [10.30194, 2.074605, 4.146803], [8.225745, 0.002503, 8.230378], [8.233014, 2.074605, 10.306573], [10.252813, 0.002503, 10.257446], [10.30194, 2.074605, 8.237647], [8.225745, 4.1508, 0.005775], [8.245678, 6.188953, 2.074328], [10.30194, 4.143531, 2.077877], [10.314348, 6.188953, 0.005775], [8.245389, 4.131155, 4.134427], [8.246192, 6.188953, 6.192225], [10.305488, 4.130866, 6.192225], [10.305488, 6.188953, 4.134138], [8.245389, 4.131155, 8.250023], [8.245678, 6.188953, 10.310122], [10.30194, 4.143531, 10.306573], [10.305488, 6.188953, 8.250312], [8.225745, 8.227106, 0.005775], [8.233014, 10.303301, 2.077877], [10.30194, 8.234375, 2.077877], [10.252813, 10.254174, 0.005775], [8.245389, 8.246751, 4.134427], [8.245678, 10.30685, 6.192225], [10.305488, 8.24704, 6.192225], [10.30194, 10.303301, 4.146803], [8.245389, 8.246751, 8.250023], [8.233014, 10.303301, 10.306573], [10.30194, 8.234375, 10.306573], [10.30194, 10.303301, 8.237647]]}}, {"cell": "clean Σ9(221) tilt boundary", "k_mesh": [4, 4, 2], "energy_eV": -1263693.6479817806, "stress_GPa": [[1.8215, -0.0, -0.0], [-0.0, 0.8446, -0.0224], [-0.0, -0.0224, 0.1522]], "total_site_moment_bohr_magnetons": 0.0, "start_made_by": "relaxation in the learned potential PET-OMat", "start_angstrom": {"symbols": ["Au", "Au", "Au", "Au", "Au", "Au", "Au", "Au", "Au", "Au", "Au", "Au", "Au", "Au", "Au", "Au", "Au", "Au", "Au", "Au", "Au", "Au", "Au", "Au", "Au", "Au", "Au", "Au", "Au", "Au", "Au", "Au", "Au", "Au", "Au", "Au", "Au", "Au", "Au", "Au", "Au", "Au", "Au", "Au", "Au", "Au", "Au", "Au", "Au", "Au", "Au", "Au", "Au", "Au", "Au", "Au", "Au", "Au", "Au", "Au", "Au", "Au", "Au", "Au", "Au", "Au", "Au", "Au", "Au", "Au", "Au", "Au", "Au", "Au", "Au", "Au", "Au", "Au", "Au", "Au", "Au", "Au", "Au", "Au", "Au", "Au", "Au", "Au", "Au", "Au", "Au", "Au", "Au", "Au", "Au", "Au"], "cell": [[8.748961, -0.0, -0.0], [-0.0, 8.748961, -0.0], [-0.0, 0.874896, 22.723757]], "positions": [[0.733412, 8.960013, 17.651786], [2.191572, 2.654693, 18.190773], [0.733412, 5.008933, 18.8799], [2.191572, 7.443583, 19.701152], [0.733412, 1.157521, 20.371398], [2.191572, 3.588873, 20.951993], [0.733412, 5.997183, 21.730097], [2.191572, 8.419217, 22.417087], [0.733412, 1.274692, 0.333305], [2.191572, 3.696726, 1.020296], [0.733412, 6.105035, 1.798399], [2.191572, 8.536388, 2.378995], [0.733412, 2.250326, 3.049241], [2.191572, 4.684976, 3.870492], [0.733412, 7.039216, 4.559619], [2.191572, 0.733896, 5.098607], [2.191572, 6.579051, 16.989356], [0.733412, 2.227644, 15.759791], [2.191572, 4.598527, 15.063931], [0.733412, 7.06246, 14.569688], [2.191572, 0.665099, 13.858661], [0.733412, 3.07793, 13.030464], [2.191572, 5.591557, 12.386317], [0.733412, 8.031318, 11.790418], [2.191572, 1.662591, 10.959975], [0.733412, 4.102352, 10.364076], [2.191572, 6.615979, 9.719929], [0.733412, 9.02881, 8.891731], [2.191572, 2.631449, 8.180705], [0.733412, 5.095382, 7.686462], [2.191572, 7.466265, 6.990602], [0.733412, 3.114858, 5.761037], [3.649732, 8.960013, 17.651786], [5.107893, 2.654693, 18.190773], [3.649732, 5.008933, 18.8799], [5.107893, 7.443583, 19.701152], [3.649732, 1.157521, 20.371398], [5.107893, 3.588873, 20.951993], [3.649732, 5.997183, 21.730097], [5.107893, 8.419217, 22.417087], [3.649732, 1.274692, 0.333305], [5.107893, 3.696726, 1.020296], [3.649732, 6.105035, 1.798399], [5.107893, 8.536388, 2.378995], [3.649732, 2.250326, 3.049241], [5.107893, 4.684976, 3.870492], [3.649732, 7.039216, 4.559619], [5.107893, 0.733896, 5.098607], [5.107893, 6.579051, 16.989356], [3.649732, 2.227644, 15.759791], [5.107893, 4.598527, 15.063931], [3.649732, 7.06246, 14.569688], [5.107893, 0.665099, 13.858661], [3.649732, 3.07793, 13.030464], [5.107893, 5.591557, 12.386317], [3.649732, 8.031318, 11.790418], [5.107893, 1.662591, 10.959975], [3.649732, 4.102352, 10.364076], [5.107893, 6.615979, 9.719929], [3.649732, 9.02881, 8.891731], [5.107893, 2.631449, 8.180705], [3.649732, 5.095382, 7.686462], [5.107893, 7.466265, 6.990602], [3.649732, 3.114858, 5.761037], [6.566053, 8.960013, 17.651786], [8.024213, 2.654693, 18.190773], [6.566053, 5.008933, 18.8799], [8.024213, 7.443583, 19.701152], [6.566053, 1.157521, 20.371398], [8.024213, 3.588873, 20.951993], [6.566053, 5.997183, 21.730097], [8.024213, 8.419217, 22.417087], [6.566053, 1.274692, 0.333305], [8.024213, 3.696726, 1.020296], [6.566053, 6.105035, 1.798399], [8.024213, 8.536388, 2.378995], [6.566053, 2.250326, 3.049241], [8.024213, 4.684976, 3.870492], [6.566053, 7.039216, 4.559619], [8.024213, 0.733896, 5.098607], [8.024213, 6.579051, 16.989356], [6.566053, 2.227644, 15.759791], [8.024213, 4.598527, 15.063931], [6.566053, 7.06246, 14.569688], [8.024213, 0.665099, 13.858661], [6.566053, 3.07793, 13.030464], [8.024213, 5.591557, 12.386317], [6.566053, 8.031318, 11.790418], [8.024213, 1.662591, 10.959975], [6.566053, 4.102352, 10.364076], [8.024213, 6.615979, 9.719929], [6.566053, 9.02881, 8.891731], [8.024213, 2.631449, 8.180705], [6.566053, 5.095382, 7.686462], [8.024213, 7.466265, 6.990602], [6.566053, 3.114858, 5.761037]]}, "relaxed_by_dft_angstrom": {"symbols": ["Au", "Au", "Au", "Au", "Au", "Au", "Au", "Au", "Au", "Au", "Au", "Au", "Au", "Au", "Au", "Au", "Au", "Au", "Au", "Au", "Au", "Au", "Au", "Au", "Au", "Au", "Au", "Au", "Au", "Au", "Au", "Au", "Au", "Au", "Au", "Au", "Au", "Au", "Au", "Au", "Au", "Au", "Au", "Au", "Au", "Au", "Au", "Au", "Au", "Au", "Au", "Au", "Au", "Au", "Au", "Au", "Au", "Au", "Au", "Au", "Au", "Au", "Au", "Au", "Au", "Au", "Au", "Au", "Au", "Au", "Au", "Au", "Au", "Au", "Au", "Au", "Au", "Au", "Au", "Au", "Au", "Au", "Au", "Au", "Au", "Au", "Au", "Au", "Au", "Au", "Au", "Au", "Au", "Au", "Au", "Au"], "cell": [[8.748961, 0.0, 0.0], [0.0, 8.748961, 0.0], [0.0, 0.874896, 22.723757]], "positions": [[0.733412, 8.955521, 17.629233], [2.191572, 2.656861, 18.177018], [0.733412, 5.007063, 18.882518], [2.191572, 7.455437, 19.694462], [0.733412, 1.166417, 20.348328], [2.191572, 3.591299, 20.96301], [0.733412, 6.002419, 21.722182], [2.191572, 8.431066, 22.413244], [0.733412, 1.262843, 0.337149], [2.191572, 3.69149, 1.02821], [0.733412, 6.10261, 1.787383], [2.191572, 8.527492, 2.402065], [0.733412, 2.238472, 3.055931], [2.191572, 4.686846, 3.867875], [0.733412, 7.037048, 4.573375], [2.191572, 0.738388, 5.12116], [2.191572, 6.568374, 16.993431], [0.733412, 2.22723, 15.748321], [2.191572, 4.59751, 15.075037], [0.733412, 7.068918, 14.577137], [2.191572, 0.666951, 13.856788], [0.733412, 3.088457, 13.025806], [2.191572, 5.590352, 12.39871], [0.733412, 8.030089, 11.785881], [2.191572, 1.66382, 10.964511], [0.733412, 4.103557, 10.351683], [2.191572, 6.605452, 9.724587], [0.733412, 9.026958, 8.893605], [2.191572, 2.624991, 8.173255], [0.733412, 5.096399, 7.675355], [2.191572, 7.466679, 7.002071], [0.733412, 3.125535, 5.756962], [3.649732, 8.955521, 17.629233], [5.107893, 2.656861, 18.177018], [3.649732, 5.007063, 18.882518], [5.107893, 7.455437, 19.694462], [3.649732, 1.166417, 20.348328], [5.107893, 3.591299, 20.96301], [3.649732, 6.002419, 21.722182], [5.107893, 8.431066, 22.413244], [3.649732, 1.262843, 0.337149], [5.107893, 3.69149, 1.02821], [3.649732, 6.10261, 1.787383], [5.107893, 8.527492, 2.402065], [3.649732, 2.238472, 3.055931], [5.107893, 4.686846, 3.867875], [3.649732, 7.037048, 4.573375], [5.107893, 0.738388, 5.12116], [5.107893, 6.568374, 16.993431], [3.649732, 2.22723, 15.748321], [5.107893, 4.59751, 15.075037], [3.649732, 7.068918, 14.577137], [5.107893, 0.666951, 13.856788], [3.649732, 3.088457, 13.025806], [5.107893, 5.590352, 12.39871], [3.649732, 8.030089, 11.785881], [5.107893, 1.66382, 10.964511], [3.649732, 4.103557, 10.351683], [5.107893, 6.605452, 9.724587], [3.649732, 9.026958, 8.893605], [5.107893, 2.624991, 8.173255], [3.649732, 5.096399, 7.675355], [5.107893, 7.466679, 7.002071], [3.649732, 3.125535, 5.756962], [6.566053, 8.955521, 17.629233], [8.024213, 2.656861, 18.177018], [6.566053, 5.007063, 18.882518], [8.024213, 7.455437, 19.694462], [6.566053, 1.166417, 20.348328], [8.024213, 3.591299, 20.96301], [6.566053, 6.002419, 21.722182], [8.024213, 8.431066, 22.413244], [6.566053, 1.262843, 0.337149], [8.024213, 3.69149, 1.02821], [6.566053, 6.10261, 1.787383], [8.024213, 8.527492, 2.402065], [6.566053, 2.238472, 3.055931], [8.024213, 4.686846, 3.867875], [6.566053, 7.037048, 4.573375], [8.024213, 0.738388, 5.12116], [8.024213, 6.568374, 16.993431], [6.566053, 2.22723, 15.748321], [8.024213, 4.59751, 15.075037], [6.566053, 7.068918, 14.577137], [8.024213, 0.666951, 13.856788], [6.566053, 3.088457, 13.025806], [8.024213, 5.590352, 12.39871], [6.566053, 8.030089, 11.785881], [8.024213, 1.66382, 10.964511], [6.566053, 4.103557, 10.351683], [8.024213, 6.605452, 9.724587], [6.566053, 9.026958, 8.893605], [8.024213, 2.624991, 8.173255], [6.566053, 5.096399, 7.675355], [8.024213, 7.466679, 7.002071], [6.566053, 3.125535, 5.756962]]}}, {"cell": "Σ9(221) tilt boundary with one Bi", "site": "in place of one Au, 0.3 Å from site 3, with like sites only 2.92 Å apart, 11 neighbours at 2.81–3.34 Å and the next at 3.82", "energy_from_the_grain_eV": -0.402, "k_mesh": [4, 4, 2], "energy_eV": -1262940.8781164167, "stress_GPa": [[0.9902, -0.0, -0.0], [-0.0, -0.0461, -0.1175], [-0.0, -0.1175, -0.5372]], "total_site_moment_bohr_magnetons": 0.0, "start_made_by": "relaxation in the learned potential PET-OMat", "start_angstrom": {"symbols": ["Au", "Au", "Au", "Au", "Au", "Au", "Au", "Au", "Au", "Au", "Au", "Au", "Au", "Au", "Au", "Au", "Au", "Au", "Au", "Au", "Au", "Au", "Au", "Au", "Au", "Au", "Au", "Au", "Au", "Au", "Au", "Au", "Au", "Au", "Au", "Au", "Au", "Au", "Au", "Au", "Au", "Au", "Au", "Au", "Au", "Au", "Au", "Au", "Au", "Au", "Au", "Au", "Au", "Au", "Au", "Au", "Au", "Au", "Au", "Au", "Au", "Au", "Au", "Au", "Au", "Au", "Au", "Au", "Au", "Au", "Au", "Au", "Au", "Au", "Au", "Au", "Au", "Au", "Au", "Au", "Au", "Au", "Bi", "Au", "Au", "Au", "Au", "Au", "Au", "Au", "Au", "Au", "Au", "Au", "Au", "Au"], "cell": [[8.748961, 0.0, 0.0], [0.0, 8.748961, 0.0], [0.0, 0.874896, 22.723757]], "positions": [[0.773595, 9.018432, 17.779532], [2.200484, 2.73539, 18.14059], [0.726172, 5.062887, 18.868339], [2.202501, 7.47196, 19.731755], [0.735166, 1.225594, 20.418837], [2.195052, 3.628871, 20.941909], [0.737087, 6.015153, 21.742466], [2.195375, 8.44775, 22.438081], [0.734701, 1.291956, 0.365197], [2.194921, 3.696818, 1.032769], [0.737977, 6.103255, 1.801115], [2.194605, 8.53397, 2.415278], [0.735501, 2.240168, 3.066885], [2.193776, 4.683783, 3.872484], [0.735015, 7.035918, 4.567927], [2.192781, 0.73123, 5.136306], [2.193003, 6.62658, 16.980711], [0.813805, 2.018236, 15.710968], [2.230072, 4.581572, 15.112381], [0.754527, 7.133794, 14.578565], [2.222783, 0.664438, 13.727478], [0.749043, 3.082271, 13.016975], [2.181069, 5.586518, 12.427982], [0.723409, 7.999561, 11.738663], [2.196051, 1.653298, 10.913039], [0.729601, 4.102292, 10.357762], [2.186751, 6.571982, 9.714327], [0.730989, 9.000425, 8.866536], [2.1927, 2.602335, 8.159843], [0.733157, 5.071018, 7.677447], [2.19047, 7.431283, 6.990107], [0.734903, 3.11989, 5.75319], [3.650676, 8.995745, 17.674826], [5.100869, 2.73539, 18.14059], [3.650676, 5.061864, 18.861073], [5.098852, 7.47196, 19.731755], [3.650676, 1.204344, 20.36717], [5.106301, 3.628871, 20.941909], [3.650676, 6.013226, 21.737736], [5.105978, 8.44775, 22.438081], [3.650676, 1.281804, 0.339108], [5.106432, 3.696818, 1.032769], [3.650676, 6.103999, 1.795236], [5.106748, 8.53397, 2.415278], [3.650676, 2.234571, 3.058475], [5.107576, 4.683783, 3.872484], [3.650676, 7.03576, 4.566932], [5.108572, 0.73123, 5.136306], [5.10835, 6.62658, 16.980711], [3.650676, 2.171701, 15.711744], [5.071281, 4.581572, 15.112381], [3.650676, 7.078321, 14.564365], [5.07857, 0.664438, 13.727478], [3.650676, 3.108071, 12.99809], [5.120284, 5.586518, 12.427982], [3.650676, 7.988824, 11.72001], [5.105302, 1.653298, 10.913039], [3.650676, 4.106649, 10.353502], [5.114602, 6.571982, 9.714327], [3.650676, 8.997317, 8.855632], [5.108653, 2.602335, 8.159843], [3.650676, 5.071247, 7.67422], [5.110883, 7.431283, 6.990107], [3.650676, 3.118392, 5.748964], [6.527758, 9.018432, 17.779532], [8.025157, 2.714441, 18.11625], [6.575181, 5.062887, 18.868339], [8.025157, 7.508518, 19.789185], [6.566187, 1.225594, 20.418837], [8.025157, 3.6353, 20.950265], [6.564266, 6.015153, 21.742466], [8.025157, 8.451751, 22.472834], [6.566652, 1.291956, 0.365197], [8.025157, 3.703631, 1.040408], [6.563375, 6.103255, 1.801115], [8.025157, 8.535881, 2.432831], [6.565852, 2.240168, 3.066885], [8.025157, 4.685993, 3.876853], [6.566338, 7.035918, 4.567927], [8.025157, 0.734367, 5.143518], [8.025157, 6.792855, 17.059267], [6.487548, 2.018236, 15.710968], [8.025157, 4.524105, 15.402942], [6.546825, 7.133794, 14.578565], [8.025157, 0.67082, 13.770444], [6.55231, 3.082271, 13.016975], [8.025157, 5.556638, 12.494827], [6.577944, 7.999561, 11.738663], [8.025157, 1.657434, 10.936162], [6.571752, 4.102292, 10.357762], [8.025157, 6.566323, 9.726113], [6.570364, 9.000425, 8.866536], [8.025157, 2.602405, 8.165842], [6.568196, 5.071018, 7.677447], [8.025157, 7.432134, 6.991903], [6.566449, 3.11989, 5.75319]]}, "relaxed_by_dft_angstrom": {"symbols": ["Au", "Au", "Au", "Au", "Au", "Au", "Au", "Au", "Au", "Au", "Au", "Au", "Au", "Au", "Au", "Au", "Au", "Au", "Au", "Au", "Au", "Au", "Au", "Au", "Au", "Au", "Au", "Au", "Au", "Au", "Au", "Au", "Au", "Au", "Au", "Au", "Au", "Au", "Au", "Au", "Au", "Au", "Au", "Au", "Au", "Au", "Au", "Au", "Au", "Au", "Au", "Au", "Au", "Au", "Au", "Au", "Au", "Au", "Au", "Au", "Au", "Au", "Au", "Au", "Au", "Au", "Au", "Au", "Au", "Au", "Au", "Au", "Au", "Au", "Au", "Au", "Au", "Au", "Au", "Au", "Au", "Au", "Bi", "Au", "Au", "Au", "Au", "Au", "Au", "Au", "Au", "Au", "Au", "Au", "Au", "Au"], "cell": [[8.748961, 0.0, 0.0], [0.0, 8.748961, 0.0], [0.0, 0.874896, 22.723757]], "positions": [[0.780286, 9.01316, 17.772954], [2.203824, 2.730794, 18.163739], [0.722061, 5.059783, 18.865531], [2.199831, 7.461307, 19.730384], [0.735452, 1.212567, 20.417172], [2.193059, 3.627964, 20.948995], [0.7374, 6.01699, 21.747907], [2.195036, 8.446458, 22.438508], [0.735083, 1.295843, 0.357506], [2.192485, 3.705189, 1.04018], [0.736004, 6.111802, 1.807053], [2.195519, 8.541742, 2.406243], [0.734449, 2.243623, 3.065843], [2.193904, 4.683778, 3.878655], [0.734675, 7.037116, 4.565557], [2.192017, 0.725864, 5.13144], [2.19599, 6.612667, 16.971655], [0.808341, 2.051193, 15.729756], [2.238165, 4.581736, 15.083925], [0.7574, 7.131185, 14.558462], [2.217726, 0.664608, 13.750541], [0.748475, 3.086586, 13.020719], [2.183874, 5.585854, 12.40666], [0.723382, 8.006871, 11.741155], [2.194174, 1.654231, 10.922187], [0.730412, 4.093915, 10.352574], [2.187642, 6.572311, 9.708346], [0.730976, 8.999374, 8.874395], [2.193587, 2.598305, 8.160111], [0.733903, 5.068446, 7.674542], [2.190282, 7.43654, 6.991098], [0.734172, 3.111692, 5.753214], [3.650676, 8.986962, 17.688947], [5.097529, 2.730794, 18.163739], [3.650676, 5.063603, 18.878034], [5.101521, 7.461307, 19.730384], [3.650676, 1.19343, 20.378801], [5.108294, 3.627964, 20.948995], [3.650676, 6.014648, 21.751209], [5.106316, 8.446458, 22.438508], [3.650676, 1.294202, 0.336021], [5.108868, 3.705189, 1.04018], [3.650676, 6.112529, 1.80576], [5.105834, 8.541742, 2.406243], [3.650676, 2.239017, 3.058683], [5.107448, 4.683778, 3.878655], [3.650676, 7.033326, 4.569225], [5.109336, 0.725864, 5.13144], [5.105363, 6.612667, 16.971655], [3.650676, 2.169259, 15.7321], [5.063187, 4.581736, 15.083925], [3.650676, 7.079708, 14.554677], [5.083627, 0.664608, 13.750541], [3.650676, 3.092337, 12.999087], [5.117479, 5.585854, 12.40666], [3.650676, 7.995716, 11.72375], [5.107178, 1.654231, 10.922187], [3.650676, 4.101714, 10.349921], [5.11371, 6.572311, 9.708346], [3.650676, 8.996763, 8.867316], [5.107765, 2.598305, 8.160111], [3.650676, 5.069814, 7.669197], [5.111071, 7.43654, 6.991098], [3.650676, 3.104376, 5.751895], [6.521067, 9.01316, 17.772954], [8.025157, 2.695118, 18.145628], [6.579291, 5.059783, 18.865531], [8.025157, 7.493832, 19.776336], [6.565901, 1.212567, 20.417172], [8.025157, 3.633815, 20.95356], [6.563953, 6.01699, 21.747907], [8.025157, 8.449259, 22.465505], [6.56627, 1.295843, 0.357506], [8.025157, 3.708474, 1.040845], [6.565349, 6.111802, 1.807053], [8.025157, 8.545731, 2.422373], [6.566904, 2.243623, 3.065843], [8.025157, 4.686227, 3.880481], [6.566678, 7.037116, 4.565557], [8.025157, 0.728332, 5.14255], [8.025157, 6.804573, 17.037486], [6.493012, 2.051193, 15.729756], [8.025157, 4.545437, 15.365897], [6.543953, 7.131185, 14.558462], [8.025157, 0.681752, 13.787122], [6.552878, 3.086586, 13.020719], [8.025157, 5.566392, 12.462381], [6.57797, 8.006871, 11.741155], [8.025157, 1.662151, 10.940753], [6.57094, 4.093915, 10.352574], [8.025157, 6.565602, 9.72384], [6.570377, 8.999374, 8.874395], [8.025157, 2.597863, 8.162704], [6.56745, 5.068446, 7.674542], [8.025157, 7.43074, 6.99152], [6.56718, 3.111692, 5.753214]]}}, {"cell": "Σ9(221) tilt boundary with one Bi", "site": "in place of one Au, 0.3 Å from site 4, with like sites only 2.92 Å apart, 12 neighbours at 2.91–3.26 Å and the next at 3.77", "energy_from_the_grain_eV": -0.296, "k_mesh": [4, 4, 2], "energy_eV": -1262940.7635853658, "stress_GPa": [[0.861, -0.0, -0.0], [-0.0, 0.1059, 0.2118], [-0.0, 0.2118, -0.6792]], "total_site_moment_bohr_magnetons": 0.0, "start_made_by": "relaxation in the learned potential PET-OMat", "start_angstrom": {"symbols": ["Au", "Au", "Au", "Au", "Au", "Au", "Au", "Au", "Au", "Au", "Au", "Au", "Au", "Au", "Au", "Au", "Au", "Au", "Au", "Au", "Au", "Au", "Au", "Au", "Au", "Au", "Au", "Au", "Bi", "Au", "Au", "Au", "Au", "Au", "Au", "Au", "Au", "Au", "Au", "Au", "Au", "Au", "Au", "Au", "Au", "Au", "Au", "Au", "Au", "Au", "Au", "Au", "Au", "Au", "Au", "Au", "Au", "Au", "Au", "Au", "Au", "Au", "Au", "Au", "Au", "Au", "Au", "Au", "Au", "Au", "Au", "Au", "Au", "Au", "Au", "Au", "Au", "Au", "Au", "Au", "Au", "Au", "Au", "Au", "Au", "Au", "Au", "Au", "Au", "Au", "Au", "Au", "Au", "Au", "Au", "Au"], "cell": [[8.748961, 0.0, 0.0], [0.0, 8.748961, 0.0], [0.0, 0.874896, 22.723757]], "positions": [[0.733934, 8.948594, 17.648069], [2.192516, 2.661356, 18.18228], [0.73417, 5.011752, 18.887916], [2.192516, 7.471514, 19.698461], [0.735206, 1.201172, 20.342886], [2.192516, 3.626938, 20.966725], [0.733909, 6.047417, 21.713695], [2.192516, 8.492421, 22.40475], [0.736505, 1.311407, 0.328543], [2.192516, 3.75762, 1.011322], [0.735254, 6.197164, 1.750812], [2.192516, 8.600241, 2.430065], [0.734593, 2.295378, 3.015799], [2.192516, 4.800873, 3.798293], [0.73794, 7.132706, 4.574813], [2.192516, 0.836966, 5.180141], [2.192516, 6.564809, 17.006849], [0.730511, 2.199134, 15.766601], [2.192516, 4.56323, 15.126383], [0.730635, 7.02324, 14.597677], [2.192516, 0.613068, 13.91455], [0.728548, 3.04553, 13.062775], [2.192516, 5.500133, 12.441922], [0.730492, 7.93199, 11.838823], [2.192516, 1.556878, 11.071477], [0.741298, 4.003848, 10.35768], [2.192516, 6.464838, 9.764263], [0.682605, 8.836428, 9.036328], [2.192516, 2.370445, 7.961966], [0.708543, 5.110064, 7.684303], [2.192516, 7.469953, 7.017077], [0.672492, 3.290809, 5.623534], [3.651099, 8.948594, 17.648069], [5.110476, 2.661757, 18.182878], [3.650863, 5.011752, 18.887916], [5.108308, 7.472923, 19.698086], [3.649827, 1.201172, 20.342886], [5.109097, 3.625613, 20.966715], [3.651124, 6.047417, 21.713695], [5.10608, 8.497075, 22.400853], [3.648528, 1.311407, 0.328543], [5.111755, 3.755264, 1.009422], [3.649779, 6.197164, 1.750812], [5.105438, 8.610168, 2.421114], [3.65044, 2.295378, 3.015799], [5.130891, 4.81478, 3.780618], [3.647093, 7.132706, 4.574813], [5.104111, 0.827116, 5.170478], [5.109667, 6.565495, 17.006527], [3.654522, 2.199134, 15.766601], [5.11229, 4.565965, 15.122341], [3.654398, 7.02324, 14.597677], [5.108441, 0.626529, 13.87867], [3.656485, 3.04553, 13.062775], [5.113457, 5.512175, 12.436846], [3.654541, 7.93199, 11.838823], [5.108265, 1.608097, 10.992105], [3.643735, 4.003848, 10.35768], [5.138119, 6.48914, 9.769784], [3.702428, 8.836428, 9.036328], [5.152836, 2.574062, 8.127762], [3.67649, 5.110064, 7.684303], [5.118618, 7.485399, 6.992788], [3.712541, 3.290809, 5.623534], [6.566997, 8.949199, 17.647294], [8.023518, 2.661757, 18.182878], [6.566997, 5.013201, 18.888877], [8.025686, 7.472923, 19.698086], [6.566997, 1.202037, 20.346456], [8.024897, 3.625613, 20.966715], [6.566997, 6.048638, 21.710243], [8.027914, 8.497075, 22.400853], [6.566997, 1.315478, 0.337794], [8.022239, 3.755264, 1.009422], [6.566997, 6.211939, 1.73464], [8.028556, 8.610168, 2.421114], [6.566997, 2.303243, 3.042584], [8.003103, 4.81478, 3.780618], [6.566997, 7.156904, 4.558622], [8.029883, 0.827116, 5.170478], [8.024327, 6.565495, 17.006527], [6.566997, 2.195459, 15.759902], [8.021704, 4.565965, 15.122341], [6.566997, 7.032031, 14.590317], [8.025553, 0.626529, 13.87867], [6.566997, 3.043314, 13.047094], [8.020537, 5.512175, 12.436846], [6.566997, 7.972671, 11.814107], [8.025729, 1.608097, 10.992105], [6.566997, 4.0185, 10.354852], [7.995875, 6.48914, 9.769784], [6.566997, 8.974754, 8.931791], [7.981158, 2.574062, 8.127762], [6.566997, 5.103369, 7.676527], [8.015376, 7.485399, 6.992788], [6.566997, 3.233292, 5.695527]]}, "relaxed_by_dft_angstrom": {"symbols": ["Au", "Au", "Au", "Au", "Au", "Au", "Au", "Au", "Au", "Au", "Au", "Au", "Au", "Au", "Au", "Au", "Au", "Au", "Au", "Au", "Au", "Au", "Au", "Au", "Au", "Au", "Au", "Au", "Bi", "Au", "Au", "Au", "Au", "Au", "Au", "Au", "Au", "Au", "Au", "Au", "Au", "Au", "Au", "Au", "Au", "Au", "Au", "Au", "Au", "Au", "Au", "Au", "Au", "Au", "Au", "Au", "Au", "Au", "Au", "Au", "Au", "Au", "Au", "Au", "Au", "Au", "Au", "Au", "Au", "Au", "Au", "Au", "Au", "Au", "Au", "Au", "Au", "Au", "Au", "Au", "Au", "Au", "Au", "Au", "Au", "Au", "Au", "Au", "Au", "Au", "Au", "Au", "Au", "Au", "Au", "Au"], "cell": [[8.748961, 0.0, 0.0], [0.0, 8.748961, 0.0], [0.0, 0.874896, 22.723757]], "positions": [[0.734991, 8.95545, 17.651305], [2.192516, 2.673937, 18.180025], [0.732376, 5.019298, 18.890399], [2.192516, 7.473954, 19.700494], [0.736065, 1.202969, 20.345313], [2.192516, 3.628216, 20.965893], [0.733801, 6.044835, 21.717162], [2.192516, 8.488115, 22.402856], [0.735941, 1.316657, 0.328484], [2.192516, 3.757301, 1.018547], [0.735905, 6.187386, 1.754224], [2.192516, 8.600201, 2.41242], [0.734492, 2.297828, 3.023816], [2.192516, 4.793115, 3.818479], [0.735303, 7.129467, 4.560775], [2.192516, 0.826346, 5.154504], [2.192516, 6.570504, 17.00728], [0.731222, 2.19934, 15.764569], [2.192516, 4.564408, 15.123562], [0.730247, 7.018166, 14.596961], [2.192516, 0.60881, 13.913497], [0.732136, 3.039832, 13.059993], [2.192516, 5.508378, 12.440411], [0.733915, 7.941265, 11.839147], [2.192516, 1.565235, 11.050418], [0.743451, 4.008056, 10.36688], [2.192516, 6.479322, 9.761683], [0.685352, 8.843362, 9.025949], [2.192516, 2.366427, 7.950663], [0.714942, 5.106358, 7.707393], [2.192516, 7.470644, 7.004705], [0.665143, 3.281066, 5.643216], [3.650042, 8.95545, 17.651305], [5.109112, 2.670997, 18.178204], [3.652657, 5.019298, 18.890399], [5.108163, 7.478505, 19.698771], [3.648968, 1.202969, 20.345313], [5.10991, 3.625515, 20.964249], [3.651231, 6.044835, 21.717162], [5.106213, 8.493073, 22.398599], [3.649091, 1.316657, 0.328484], [5.113044, 3.752429, 1.01102], [3.649128, 6.187386, 1.754224], [5.105467, 8.60519, 2.408894], [3.650541, 2.297828, 3.023816], [5.130092, 4.802781, 3.789244], [3.64973, 7.129467, 4.560775], [5.103889, 0.815071, 5.160784], [5.109449, 6.572621, 17.005483], [3.653811, 2.19934, 15.764569], [5.113692, 4.566522, 15.116601], [3.654785, 7.018166, 14.596961], [5.107545, 0.62174, 13.882493], [3.652897, 3.039832, 13.059993], [5.113591, 5.515516, 12.431351], [3.651118, 7.941265, 11.839147], [5.105536, 1.608364, 10.984348], [3.641582, 4.008056, 10.36688], [5.137415, 6.508858, 9.772737], [3.69968, 8.843362, 9.025949], [5.156966, 2.578685, 8.14077], [3.670091, 5.106358, 7.707393], [5.118143, 7.472011, 6.985991], [3.719889, 3.281066, 5.643216], [6.566997, 8.955646, 17.648006], [8.024882, 2.670997, 18.178204], [6.566997, 5.01894, 18.888175], [8.025831, 7.478505, 19.698771], [6.566997, 1.204915, 20.345723], [8.024084, 3.625515, 20.964249], [6.566997, 6.046483, 21.70998], [8.027781, 8.493073, 22.398599], [6.566997, 1.316427, 0.33931], [8.02095, 3.752429, 1.01102], [6.566997, 6.199084, 1.736268], [8.028527, 8.60519, 2.408894], [6.566997, 2.298234, 3.048551], [8.003901, 4.802781, 3.789244], [6.566997, 7.149762, 4.549076], [8.030105, 0.815071, 5.160784], [8.024545, 6.572621, 17.005483], [6.566997, 2.194445, 15.756537], [8.020302, 4.566522, 15.116601], [6.566997, 7.028739, 14.591863], [8.026449, 0.62174, 13.882493], [6.566997, 3.034225, 13.043451], [8.020403, 5.515516, 12.431351], [6.566997, 7.979558, 11.82271], [8.028458, 1.608364, 10.984348], [6.566997, 4.022756, 10.366268], [7.996579, 6.508858, 9.772737], [6.566997, 8.974456, 8.925831], [7.977028, 2.578685, 8.14077], [6.566997, 5.10138, 7.694267], [8.015851, 7.472011, 6.985991], [6.566997, 3.223309, 5.705923]]}}, {"cell": "Σ9(221) tilt boundary with one Bi", "site": "in place of one Au, 0.2 Å from site 6, with like sites only 2.92 Å apart, 11 neighbours at 2.90–3.17 Å and the next at 3.91", "energy_from_the_grain_eV": -0.224, "k_mesh": [4, 4, 2], "energy_eV": -1262940.7044129663, "stress_GPa": [[0.7172, -0.0, -0.0], [-0.0, -0.1558, -0.0286], [-0.0, -0.0286, -0.4348]], "total_site_moment_bohr_magnetons": 0.0, "start_made_by": "relaxation in the learned potential PET-OMat", "start_angstrom": {"symbols": ["Au", "Au", "Au", "Au", "Au", "Au", "Au", "Au", "Au", "Au", "Au", "Au", "Au", "Au", "Au", "Au", "Au", "Au", "Au", "Au", "Au", "Au", "Au", "Au", "Au", "Au", "Au", "Au", "Au", "Au", "Au", "Au", "Au", "Au", "Au", "Au", "Au", "Au", "Au", "Au", "Au", "Au", "Au", "Au", "Au", "Au", "Au", "Au", "Au", "Au", "Au", "Au", "Au", "Au", "Au", "Au", "Au", "Au", "Au", "Au", "Au", "Au", "Au", "Au", "Au", "Au", "Bi", "Au", "Au", "Au", "Au", "Au", "Au", "Au", "Au", "Au", "Au", "Au", "Au", "Au", "Au", "Au", "Au", "Au", "Au", "Au", "Au", "Au", "Au", "Au", "Au", "Au", "Au", "Au", "Au", "Au"], "cell": [[8.748961, 0.0, 0.0], [0.0, 8.748961, 0.0], [0.0, 0.874896, 22.723757]], "positions": [[0.780211, 8.951192, 17.626974], [2.192516, 2.665802, 18.175549], [0.77335, 5.019214, 18.869264], [2.192516, 7.457639, 19.699038], [0.756246, 1.184217, 20.395056], [2.192516, 3.605076, 20.995245], [0.728061, 6.00872, 21.725451], [2.192516, 8.418228, 22.435956], [0.744203, 1.244728, 0.400606], [2.192516, 3.689665, 1.037774], [0.733615, 6.097003, 1.79559], [2.192516, 8.509986, 2.445331], [0.73643, 2.244227, 3.082439], [2.192516, 4.697018, 3.875332], [0.734235, 7.043957, 4.589943], [2.192516, 0.75145, 5.148364], [2.192516, 6.560701, 16.94129], [0.734943, 2.223339, 15.736076], [2.192516, 4.580892, 15.050248], [0.755575, 7.056416, 14.485056], [2.192516, 0.682479, 13.826626], [0.72643, 3.088664, 13.020433], [2.192516, 5.578163, 12.363374], [0.730685, 8.042669, 11.755303], [2.192516, 1.674299, 10.958343], [0.730457, 4.098189, 10.342331], [2.192516, 6.605969, 9.715082], [0.733076, 9.033895, 8.894218], [2.192516, 2.627176, 8.171308], [0.73398, 5.103265, 7.677697], [2.192516, 7.471878, 7.009561], [0.734984, 3.141476, 5.764801], [3.604822, 8.951192, 17.626974], [5.048051, 2.555988, 18.211977], [3.611683, 5.019214, 18.869264], [5.07667, 7.528687, 19.712048], [3.628787, 1.184217, 20.395056], [5.079172, 3.577977, 21.046823], [3.656972, 6.00872, 21.725451], [5.111927, 8.437866, 22.447989], [3.640829, 1.244728, 0.400606], [5.110744, 3.7002, 1.059676], [3.651418, 6.097003, 1.79559], [5.108158, 8.521041, 2.447552], [3.648603, 2.244227, 3.082439], [5.108889, 4.699996, 3.883936], [3.650798, 7.043957, 4.589943], [5.108404, 0.752233, 5.152422], [5.055184, 6.689841, 16.892573], [3.650089, 2.223339, 15.736076], [5.108637, 4.602347, 15.09023], [3.629457, 7.056416, 14.485056], [5.11417, 0.668243, 13.863088], [3.658603, 3.088664, 13.020433], [5.110341, 5.577451, 12.387226], [3.654347, 8.042669, 11.755303], [5.11334, 1.669804, 10.967669], [3.654576, 4.098189, 10.342331], [5.110295, 6.60373, 9.724134], [3.651956, 9.033895, 8.894218], [5.109256, 2.627046, 8.173584], [3.651052, 5.103265, 7.677697], [5.110121, 7.469977, 7.012433], [3.650049, 3.141476, 5.764801], [6.566997, 8.954871, 17.651042], [8.085943, 2.555988, 18.211977], [6.566997, 4.978789, 18.734024], [8.057324, 7.528687, 19.712048], [6.566997, 1.197906, 20.394757], [8.054822, 3.577977, 21.046823], [6.566997, 6.008473, 21.703877], [8.022067, 8.437866, 22.447989], [6.566997, 1.256234, 0.398929], [8.02325, 3.7002, 1.059676], [6.566997, 6.10243, 1.79677], [8.025836, 8.521041, 2.447552], [6.566997, 2.24363, 3.08663], [8.025105, 4.699996, 3.883936], [6.566997, 7.047029, 4.58858], [8.025589, 0.752233, 5.152422], [8.07881, 6.689841, 16.892573], [6.566997, 2.239794, 15.779602], [8.025356, 4.602347, 15.09023], [6.566997, 7.052092, 14.513428], [8.019824, 0.668243, 13.863088], [6.566997, 3.086881, 13.045873], [8.023653, 5.577451, 12.387226], [6.566997, 8.036867, 11.77203], [8.020653, 1.669804, 10.967669], [6.566997, 4.097181, 10.354655], [8.023699, 6.60373, 9.724134], [6.566997, 9.031779, 8.897887], [8.024738, 2.627046, 8.173584], [6.566997, 5.101431, 7.685098], [8.023873, 7.469977, 7.012433], [6.566997, 3.142691, 5.766825]]}, "relaxed_by_dft_angstrom": {"symbols": ["Au", "Au", "Au", "Au", "Au", "Au", "Au", "Au", "Au", "Au", "Au", "Au", "Au", "Au", "Au", "Au", "Au", "Au", "Au", "Au", "Au", "Au", "Au", "Au", "Au", "Au", "Au", "Au", "Au", "Au", "Au", "Au", "Au", "Au", "Au", "Au", "Au", "Au", "Au", "Au", "Au", "Au", "Au", "Au", "Au", "Au", "Au", "Au", "Au", "Au", "Au", "Au", "Au", "Au", "Au", "Au", "Au", "Au", "Au", "Au", "Au", "Au", "Au", "Au", "Au", "Au", "Bi", "Au", "Au", "Au", "Au", "Au", "Au", "Au", "Au", "Au", "Au", "Au", "Au", "Au", "Au", "Au", "Au", "Au", "Au", "Au", "Au", "Au", "Au", "Au", "Au", "Au", "Au", "Au", "Au", "Au"], "cell": [[8.748961, 0.0, 0.0], [0.0, 8.748961, 0.0], [0.0, 0.874896, 22.723757]], "positions": [[0.784743, 8.965642, 17.645675], [2.192516, 2.67713, 18.190493], [0.773928, 5.023241, 18.898235], [2.192516, 7.453511, 19.712056], [0.753968, 1.167081, 20.411947], [2.192516, 3.593184, 21.005643], [0.726667, 6.004108, 21.733101], [2.192516, 8.412711, 22.446645], [0.741191, 1.258366, 0.389525], [2.192516, 3.704412, 1.041614], [0.732507, 6.105573, 1.804201], [2.192516, 8.524056, 2.431647], [0.735143, 2.249905, 3.074562], [2.192516, 4.692686, 3.878153], [0.733793, 7.042217, 4.584101], [2.192516, 0.745017, 5.136158], [2.192516, 6.56779, 16.959999], [0.732572, 2.23331, 15.74675], [2.192516, 4.590776, 15.053885], [0.757715, 7.059501, 14.486065], [2.192516, 0.688549, 13.837337], [0.726557, 3.08851, 13.024874], [2.192516, 5.577972, 12.361551], [0.73169, 8.044343, 11.760239], [2.192516, 1.673331, 10.958804], [0.731051, 4.097766, 10.341584], [2.192516, 6.605894, 9.712113], [0.732345, 9.0272, 8.894942], [2.192516, 2.621452, 8.170698], [0.734021, 5.099195, 7.67359], [2.192516, 7.470751, 7.003831], [0.734517, 3.12997, 5.762235], [3.600289, 8.965642, 17.645675], [5.042079, 2.550035, 18.22581], [3.611104, 5.023241, 18.898235], [5.085867, 7.509829, 19.710043], [3.631064, 1.167081, 20.411947], [5.089489, 3.577733, 21.025162], [3.658366, 6.004108, 21.733101], [5.115199, 8.427029, 22.448621], [3.643842, 1.258366, 0.389525], [5.113855, 3.706167, 1.049791], [3.652525, 6.105573, 1.804201], [5.107369, 8.531642, 2.432116], [3.649889, 2.249905, 3.074562], [5.109156, 4.69755, 3.883615], [3.65124, 7.042217, 4.584101], [5.108947, 0.746897, 5.140914], [5.034582, 6.701027, 16.896562], [3.652461, 2.23331, 15.74675], [5.110978, 4.610008, 15.082003], [3.627317, 7.059501, 14.486065], [5.113916, 0.670708, 13.867938], [3.658476, 3.08851, 13.024874], [5.110738, 5.582003, 12.381513], [3.653343, 8.044343, 11.760239], [5.112333, 1.668108, 10.966715], [3.653982, 4.097766, 10.341584], [5.110032, 6.602582, 9.719871], [3.652687, 9.0272, 8.894942], [5.108476, 2.621778, 8.170911], [3.651011, 5.099195, 7.67359], [5.110452, 7.466814, 7.005604], [3.650515, 3.12997, 5.762235], [6.566997, 8.953038, 17.658403], [8.091914, 2.550035, 18.22581], [6.566997, 4.974288, 18.695841], [8.048126, 7.509829, 19.710043], [6.566997, 1.183147, 20.400643], [8.044504, 3.577733, 21.025162], [6.566997, 6.000196, 21.695706], [8.018795, 8.427029, 22.448621], [6.566997, 1.264669, 0.385052], [8.020139, 3.706167, 1.049791], [6.566997, 6.10574, 1.799604], [8.026624, 8.531642, 2.432116], [6.566997, 2.250034, 3.075068], [8.024837, 4.69755, 3.883615], [6.566997, 7.048627, 4.578263], [8.025047, 0.746897, 5.140914], [8.099412, 6.701027, 16.896562], [6.566997, 2.240915, 15.785815], [8.023016, 4.610008, 15.082003], [6.566997, 7.05555, 14.523333], [8.020078, 0.670708, 13.867938], [6.566997, 3.085147, 13.044059], [8.023255, 5.582003, 12.381513], [6.566997, 8.037693, 11.77591], [8.021661, 1.668108, 10.966715], [6.566997, 4.095583, 10.351901], [8.023962, 6.602582, 9.719871], [6.566997, 9.027046, 8.896271], [8.025517, 2.621778, 8.170911], [6.566997, 5.095919, 7.681194], [8.023542, 7.466814, 7.005604], [6.566997, 3.133207, 5.762302]]}}, {"cell": "clean Σ11(113) tilt boundary", "k_mesh": [4, 4, 2], "energy_eV": -1263695.1050534805, "stress_GPa": [[1.6013, 0.0228, -0.0602], [0.0228, 1.009, -0.0839], [-0.0602, -0.0839, 0.1366]], "total_site_moment_bohr_magnetons": 0.0, "start_made_by": "relaxation in the learned potential PET-OMat", "start_angstrom": {"symbols": ["Au", "Au", "Au", "Au", "Au", "Au", "Au", "Au", "Au", "Au", "Au", "Au", "Au", "Au", "Au", "Au", "Au", "Au", "Au", "Au", "Au", "Au", "Au", "Au", "Au", "Au", "Au", "Au", "Au", "Au", "Au", "Au", "Au", "Au", "Au", "Au", "Au", "Au", "Au", "Au", "Au", "Au", "Au", "Au", "Au", "Au", "Au", "Au", "Au", "Au", "Au", "Au", "Au", "Au", "Au", "Au", "Au", "Au", "Au", "Au", "Au", "Au", "Au", "Au", "Au", "Au", "Au", "Au", "Au", "Au", "Au", "Au", "Au", "Au", "Au", "Au", "Au", "Au", "Au", "Au", "Au", "Au", "Au", "Au", "Au", "Au", "Au", "Au", "Au", "Au", "Au", "Au", "Au", "Au", "Au", "Au"], "cell": [[8.748961, 0.0, -0.0], [0.0, 9.672341, 0.0], [-1.45816, 0.322411, 20.203903]], "positions": [[1.474496, 0.889188, 15.903014], [1.472455, 3.501271, 17.052538], [0.012107, 1.27836, 18.371809], [0.009896, 3.880504, 19.562474], [2.925532, 1.340649, 0.649553], [2.923322, 3.942793, 1.840217], [1.462973, 1.719882, 3.159488], [1.460933, 4.331966, 4.309012], [0.013176, 3.117841, 14.535569], [1.46879, 0.89803, 13.159774], [1.469209, 3.515287, 12.022887], [0.009664, 1.307419, 10.686783], [2.925765, 3.913735, 9.525243], [1.46622, 1.705866, 8.18914], [1.466639, 4.323123, 7.052253], [2.922253, 2.103312, 5.676458], [2.932656, 5.725358, 15.903014], [2.930615, 8.337442, 17.052538], [1.470267, 6.114531, 18.371809], [1.468057, 8.716675, 19.562474], [4.383692, 6.17682, 0.649553], [4.381482, 8.778964, 1.840217], [2.921134, 6.556053, 3.159488], [2.919093, 9.168136, 4.309012], [1.471336, 7.954012, 14.535569], [2.92695, 5.734201, 13.159774], [2.927369, 8.351458, 12.022887], [1.467824, 6.143589, 10.686783], [4.383925, 8.749905, 9.525243], [2.92438, 6.542037, 8.18914], [2.924799, 9.159294, 7.052253], [4.380413, 6.939483, 5.676458], [4.390816, 0.889188, 15.903014], [4.388776, 3.501271, 17.052538], [2.928428, 1.27836, 18.371809], [2.926217, 3.880504, 19.562474], [5.841853, 1.340649, 0.649553], [5.839642, 3.942793, 1.840217], [4.379294, 1.719882, 3.159488], [4.377253, 4.331966, 4.309012], [2.929496, 3.117841, 14.535569], [4.38511, 0.89803, 13.159774], [4.385529, 3.515287, 12.022887], [2.925984, 1.307419, 10.686783], [5.842086, 3.913735, 9.525243], [4.382541, 1.705866, 8.18914], [4.382959, 4.323123, 7.052253], [5.838574, 2.103312, 5.676458], [5.848977, 5.725358, 15.903014], [5.846936, 8.337442, 17.052538], [4.386588, 6.114531, 18.371809], [4.384377, 8.716675, 19.562474], [7.300013, 6.17682, 0.649553], [7.297802, 8.778964, 1.840217], [5.837454, 6.556053, 3.159488], [5.835413, 9.168136, 4.309012], [4.387656, 7.954012, 14.535569], [5.84327, 5.734201, 13.159774], [5.843689, 8.351458, 12.022887], [4.384144, 6.143589, 10.686783], [7.300246, 8.749905, 9.525243], [5.840701, 6.542037, 8.18914], [5.84112, 9.159294, 7.052253], [7.296734, 6.939483, 5.676458], [7.307137, 0.889188, 15.903014], [7.305096, 3.501271, 17.052538], [5.844748, 1.27836, 18.371809], [5.842537, 3.880504, 19.562474], [0.009212, 1.340649, 0.649553], [0.007001, 3.942793, 1.840217], [7.295614, 1.719882, 3.159488], [7.293574, 4.331966, 4.309012], [5.845817, 3.117841, 14.535569], [7.301431, 0.89803, 13.159774], [7.30185, 3.515287, 12.022887], [5.842305, 1.307419, 10.686783], [0.009445, 3.913735, 9.525243], [7.298861, 1.705866, 8.18914], [7.29928, 4.323123, 7.052253], [0.005933, 2.103312, 5.676458], [0.016336, 5.725358, 15.903014], [0.014295, 8.337442, 17.052538], [7.302908, 6.114531, 18.371809], [7.300698, 8.716675, 19.562474], [1.467372, 6.17682, 0.649553], [1.465161, 8.778964, 1.840217], [0.004813, 6.556053, 3.159488], [0.002772, 9.168136, 4.309012], [7.303977, 7.954012, 14.535569], [0.010629, 5.734201, 13.159774], [0.011048, 8.351458, 12.022887], [7.300465, 6.143589, 10.686783], [1.467605, 8.749905, 9.525243], [0.00806, 6.542037, 8.18914], [0.008479, 9.159294, 7.052253], [1.464093, 6.939483, 5.676458]]}, "relaxed_by_dft_angstrom": {"symbols": ["Au", "Au", "Au", "Au", "Au", "Au", "Au", "Au", "Au", "Au", "Au", "Au", "Au", "Au", "Au", "Au", "Au", "Au", "Au", "Au", "Au", "Au", "Au", "Au", "Au", "Au", "Au", "Au", "Au", "Au", "Au", "Au", "Au", "Au", "Au", "Au", "Au", "Au", "Au", "Au", "Au", "Au", "Au", "Au", "Au", "Au", "Au", "Au", "Au", "Au", "Au", "Au", "Au", "Au", "Au", "Au", "Au", "Au", "Au", "Au", "Au", "Au", "Au", "Au", "Au", "Au", "Au", "Au", "Au", "Au", "Au", "Au", "Au", "Au", "Au", "Au", "Au", "Au", "Au", "Au", "Au", "Au", "Au", "Au", "Au", "Au", "Au", "Au", "Au", "Au", "Au", "Au", "Au", "Au", "Au", "Au"], "cell": [[8.748961, 0.0, 0.0], [0.0, 9.672341, 0.0], [-1.45816, 0.322411, 20.203903]], "positions": [[1.462733, 0.82337, 15.901835], [1.465332, 3.448402, 17.048125], [0.008065, 1.247848, 18.374719], [0.009498, 3.867455, 19.557189], [2.92593, 1.353698, 0.654838], [2.927363, 3.973306, 1.837307], [1.470097, 1.772751, 3.163901], [1.472696, 4.397784, 4.310191], [0.010022, 3.039723, 14.536268], [1.473554, 0.843399, 13.15572], [1.470501, 3.47619, 12.028495], [0.010741, 1.298794, 10.679949], [2.924688, 3.92236, 9.532078], [1.464928, 1.744964, 8.183531], [1.461875, 4.377754, 7.056307], [2.925407, 2.181431, 5.675758], [2.920893, 5.65954, 15.901835], [2.923492, 8.284573, 17.048125], [1.466226, 6.084018, 18.374719], [1.467659, 8.703626, 19.557189], [4.384091, 6.189869, 0.654838], [4.385524, 8.809476, 1.837307], [2.928257, 6.608922, 3.163901], [2.930856, 9.233954, 4.310191], [1.468182, 7.875893, 14.536268], [2.931714, 5.67957, 13.15572], [2.928662, 8.31236, 12.028495], [1.468901, 6.134964, 10.679949], [4.382848, 8.75853, 9.532078], [2.923088, 6.581134, 8.183531], [2.920035, 9.213925, 7.056307], [4.383567, 7.017601, 5.675758], [4.379053, 0.82337, 15.901835], [4.381652, 3.448402, 17.048125], [2.924386, 1.247848, 18.374719], [2.925819, 3.867455, 19.557189], [5.842251, 1.353698, 0.654838], [5.843684, 3.973306, 1.837307], [4.386417, 1.772751, 3.163901], [4.389017, 4.397784, 4.310191], [2.926343, 3.039723, 14.536268], [4.389874, 0.843399, 13.15572], [4.386822, 3.47619, 12.028495], [2.927061, 1.298794, 10.679949], [5.841008, 3.92236, 9.532078], [4.381248, 1.744964, 8.183531], [4.378195, 4.377754, 7.056307], [5.841727, 2.181431, 5.675758], [5.837213, 5.65954, 15.901835], [5.839812, 8.284573, 17.048125], [4.382546, 6.084018, 18.374719], [4.383979, 8.703626, 19.557189], [7.300411, 6.189869, 0.654838], [7.301844, 8.809476, 1.837307], [5.844578, 6.608922, 3.163901], [5.847177, 9.233954, 4.310191], [4.384503, 7.875893, 14.536268], [5.848035, 5.67957, 13.15572], [5.844982, 8.31236, 12.028495], [4.385221, 6.134964, 10.679949], [7.299168, 8.75853, 9.532078], [5.839408, 6.581134, 8.183531], [5.836355, 9.213925, 7.056307], [7.299887, 7.017601, 5.675758], [7.295373, 0.82337, 15.901835], [7.297973, 3.448402, 17.048125], [5.840706, 1.247848, 18.374719], [5.842139, 3.867455, 19.557189], [0.00961, 1.353698, 0.654838], [0.011043, 3.973306, 1.837307], [7.302738, 1.772751, 3.163901], [7.305337, 4.397784, 4.310191], [5.842663, 3.039723, 14.536268], [7.306195, 0.843399, 13.15572], [7.303142, 3.47619, 12.028495], [5.843382, 1.298794, 10.679949], [0.008368, 3.92236, 9.532078], [7.297568, 1.744964, 8.183531], [7.294516, 4.377754, 7.056307], [0.009086, 2.181431, 5.675758], [0.004572, 5.65954, 15.901835], [0.007172, 8.284573, 17.048125], [7.298866, 6.084018, 18.374719], [7.300299, 8.703626, 19.557189], [1.46777, 6.189869, 0.654838], [1.469203, 8.809476, 1.837307], [0.011937, 6.608922, 3.163901], [0.014536, 9.233954, 4.310191], [7.300823, 7.875893, 14.536268], [0.015394, 5.67957, 13.15572], [0.012341, 8.31236, 12.028495], [7.301542, 6.134964, 10.679949], [1.466528, 8.75853, 9.532078], [0.006767, 6.581134, 8.183531], [0.003715, 9.213925, 7.056307], [1.467247, 7.017601, 5.675758]]}}, {"cell": "Σ11(113) tilt boundary with one Bi", "site": "in place of one Au, 0.1 Å from site 3, with like sites only 2.92 Å apart, 12 neighbours at 2.97–3.10 Å and the next at 4.07", "energy_from_the_grain_eV": -0.321, "k_mesh": [4, 4, 2], "energy_eV": -1262942.2392720818, "stress_GPa": [[0.534, 0.0139, 0.0189], [0.0139, 0.2222, -0.0554], [0.0189, -0.0554, -0.8203]], "total_site_moment_bohr_magnetons": 0.0, "start_made_by": "relaxation in the learned potential PET-OMat", "start_angstrom": {"symbols": ["Au", "Au", "Au", "Au", "Au", "Au", "Au", "Au", "Au", "Au", "Au", "Au", "Au", "Au", "Au", "Au", "Au", "Au", "Au", "Au", "Au", "Au", "Au", "Au", "Au", "Au", "Au", "Au", "Au", "Au", "Au", "Bi", "Au", "Au", "Au", "Au", "Au", "Au", "Au", "Au", "Au", "Au", "Au", "Au", "Au", "Au", "Au", "Au", "Au", "Au", "Au", "Au", "Au", "Au", "Au", "Au", "Au", "Au", "Au", "Au", "Au", "Au", "Au", "Au", "Au", "Au", "Au", "Au", "Au", "Au", "Au", "Au", "Au", "Au", "Au", "Au", "Au", "Au", "Au", "Au", "Au", "Au", "Au", "Au", "Au", "Au", "Au", "Au", "Au", "Au", "Au", "Au", "Au", "Au", "Au", "Au"], "cell": [[8.748961, 0.0, 0.0], [0.0, 9.672341, 0.0], [-1.45816, 0.322411, 20.203903]], "positions": [[1.457418, 0.776585, 15.903937], [1.461927, 3.399836, 17.047432], [0.00694, 1.223887, 18.371496], [0.008704, 3.850033, 19.546385], [2.923944, 1.342792, 0.645082], [2.923967, 3.976323, 1.812519], [1.46708, 1.862096, 3.155386], [1.477544, 4.491965, 4.31007], [0.00701, 2.996173, 14.546376], [1.475011, 0.812703, 13.162555], [1.47252, 3.450817, 12.047457], [0.013538, 1.320099, 10.690649], [2.924476, 3.921385, 9.564693], [1.46187, 1.832308, 8.201378], [1.470292, 4.469414, 7.061834], [2.916241, 2.214399, 5.681956], [2.912761, 5.612314, 15.911696], [2.919825, 8.243705, 17.052232], [1.465017, 6.05213, 18.364255], [1.468392, 8.689582, 19.554099], [4.383777, 6.169948, 0.607327], [4.386846, 8.797293, 1.840892], [2.895567, 6.631871, 3.056458], [2.895896, 9.305325, 4.298193], [1.466687, 7.838608, 14.549491], [2.936292, 5.640681, 13.180227], [2.931475, 8.283687, 12.043636], [1.458053, 6.134179, 10.740688], [4.385361, 8.743504, 9.539996], [2.894274, 6.600442, 8.298534], [2.881985, 9.282445, 7.084043], [4.388202, 6.948112, 5.678266], [4.373383, 0.777169, 15.904792], [4.377174, 3.402745, 17.048213], [2.922848, 1.212656, 18.370822], [2.926013, 3.833895, 19.545243], [5.843985, 1.343617, 0.645095], [5.850368, 3.976205, 1.814162], [4.390483, 1.750378, 3.12926], [4.390622, 4.323307, 4.271816], [2.924308, 2.992976, 14.546521], [4.389998, 0.801821, 13.164571], [4.389534, 3.43664, 12.05022], [2.928065, 1.282177, 10.696679], [5.850742, 3.921576, 9.565307], [4.385555, 1.725751, 8.225731], [4.383391, 4.309857, 7.102454], [5.858442, 2.216055, 5.680679], [5.828821, 5.615672, 15.909808], [5.834034, 8.249576, 17.049248], [4.380077, 6.05169, 18.361709], [4.381845, 8.689919, 19.552972], [7.314536, 6.199273, 0.600379], [7.314817, 8.85107, 1.821483], [5.882126, 6.632845, 3.05383], [5.891131, 9.304653, 4.298814], [4.380661, 7.833507, 14.546499], [5.850536, 5.640252, 13.179148], [5.844372, 8.284049, 12.04311], [4.389698, 6.108948, 10.733154], [7.314279, 8.7882, 9.562227], [5.877843, 6.600211, 8.298], [5.878786, 9.282859, 7.084153], [7.356475, 7.126085, 5.679031], [7.290613, 0.779641, 15.905237], [7.293408, 3.404734, 17.048505], [5.837661, 1.224677, 18.371001], [5.843121, 3.8501, 19.547968], [0.009523, 1.379621, 0.6515], [0.013245, 4.02611, 1.828699], [7.313864, 1.862443, 3.15529], [7.304488, 4.49336, 4.31017], [5.840387, 2.993961, 14.547793], [7.304816, 0.812498, 13.16331], [7.307449, 3.450055, 12.047773], [5.847994, 1.282626, 10.696902], [0.013196, 3.968491, 9.546652], [7.308248, 1.832606, 8.20118], [7.297039, 4.470123, 7.062202], [0.012333, 2.30071, 5.679662], [-0.000195, 5.614964, 15.917962], [0.004589, 8.249392, 17.050484], [7.295101, 6.060075, 18.354053], [7.299724, 8.710695, 19.54157], [1.451779, 6.198762, 0.600916], [1.458178, 8.849895, 1.821927], [0.014239, 6.682736, 3.136059], [0.019379, 9.34401, 4.307605], [7.296227, 7.839351, 14.549088], [0.018842, 5.645286, 13.190335], [0.013042, 8.300681, 12.057537], [7.321456, 6.133392, 10.74032], [1.456422, 8.788741, 9.562113], [0.012083, 6.649774, 8.215913], [0.005899, 9.321031, 7.073862], [1.418294, 7.124776, 5.678091]]}, "relaxed_by_dft_angstrom": {"symbols": ["Au", "Au", "Au", "Au", "Au", "Au", "Au", "Au", "Au", "Au", "Au", "Au", "Au", "Au", "Au", "Au", "Au", "Au", "Au", "Au", "Au", "Au", "Au", "Au", "Au", "Au", "Au", "Au", "Au", "Au", "Au", "Bi", "Au", "Au", "Au", "Au", "Au", "Au", "Au", "Au", "Au", "Au", "Au", "Au", "Au", "Au", "Au", "Au", "Au", "Au", "Au", "Au", "Au", "Au", "Au", "Au", "Au", "Au", "Au", "Au", "Au", "Au", "Au", "Au", "Au", "Au", "Au", "Au", "Au", "Au", "Au", "Au", "Au", "Au", "Au", "Au", "Au", "Au", "Au", "Au", "Au", "Au", "Au", "Au", "Au", "Au", "Au", "Au", "Au", "Au", "Au", "Au", "Au", "Au", "Au", "Au"], "cell": [[8.748961, 0.0, 0.0], [0.0, 9.672341, 0.0], [-1.45816, 0.322411, 20.203903]], "positions": [[1.464063, 0.780256, 15.905147], [1.464007, 3.407348, 17.050188], [0.006011, 1.227712, 18.373651], [0.005906, 3.859847, 19.547178], [2.92574, 1.352921, 0.644211], [2.924262, 3.981195, 1.811965], [1.465858, 1.845242, 3.152047], [1.47517, 4.470303, 4.309588], [0.008546, 3.000677, 14.545445], [1.471856, 0.822175, 13.161092], [1.470279, 3.461011, 12.04697], [0.01244, 1.315141, 10.694043], [2.925881, 3.924905, 9.567761], [1.465884, 1.811612, 8.205919], [1.469469, 4.440007, 7.06335], [2.915021, 2.213623, 5.682579], [2.919583, 5.61881, 15.913789], [2.923183, 8.250578, 17.054184], [1.463957, 6.063664, 18.363804], [1.468674, 8.699497, 19.558618], [4.385455, 6.183048, 0.609667], [4.385657, 8.812383, 1.851465], [2.899863, 6.628613, 3.064305], [2.890859, 9.299947, 4.3028], [1.470879, 7.843865, 14.54496], [2.929775, 5.655488, 13.178414], [2.931043, 8.299876, 12.036798], [1.458171, 6.135834, 10.731244], [4.387256, 8.756492, 9.52775], [2.89868, 6.58807, 8.289139], [2.8861, 9.270999, 7.079876], [4.387168, 6.958244, 5.678908], [4.379606, 0.780394, 15.907819], [4.378833, 3.40724, 17.051008], [2.921823, 1.222131, 18.371475], [2.923574, 3.850838, 19.543511], [5.841035, 1.352302, 0.643043], [5.846762, 3.980685, 1.810383], [4.38611, 1.76449, 3.13792], [4.388919, 4.340595, 4.271936], [2.926343, 3.003694, 14.545081], [4.387363, 0.816221, 13.164501], [4.387389, 3.454531, 12.051875], [2.929847, 1.291352, 10.698505], [5.847084, 3.924338, 9.565843], [4.386613, 1.733548, 8.21634], [4.384958, 4.325374, 7.103783], [5.858382, 2.213361, 5.682006], [5.834633, 5.614455, 15.90953], [5.83643, 8.249385, 17.052401], [4.383029, 6.063777, 18.362185], [4.380217, 8.700894, 19.561453], [7.312359, 6.198989, 0.612156], [7.312971, 8.847224, 1.823829], [5.876241, 6.628446, 3.065932], [5.885346, 9.29869, 4.300227], [4.384462, 7.844202, 14.543985], [5.848665, 5.655696, 13.175305], [5.8434, 8.300957, 12.039844], [4.386119, 6.124511, 10.734561], [7.311621, 8.784352, 9.558028], [5.872438, 6.589517, 8.290207], [5.885803, 9.272723, 7.077452], [7.360104, 7.091028, 5.681836], [7.295605, 0.777335, 15.906477], [7.296325, 3.405999, 17.047874], [5.84015, 1.227139, 18.373985], [5.840944, 3.858053, 19.547166], [0.009814, 1.376699, 0.647757], [0.012, 4.01343, 1.830564], [7.307081, 1.845583, 3.152319], [7.303165, 4.469418, 4.307591], [5.841439, 3.001269, 14.54333], [7.303967, 0.822721, 13.16271], [7.305317, 3.461617, 12.04555], [5.844157, 1.292159, 10.697256], [0.011032, 3.956047, 9.544305], [7.308031, 1.812106, 8.204891], [7.2986, 4.441324, 7.061166], [0.012757, 2.260212, 5.679081], [0.003783, 5.615783, 15.913672], [0.009904, 8.249905, 17.048898], [7.295903, 6.06253, 18.357719], [7.300113, 8.70545, 19.545091], [1.456681, 6.199334, 0.611452], [1.460982, 8.845698, 1.824706], [0.012947, 6.665277, 3.138102], [0.01355, 9.322094, 4.307377], [7.297665, 7.840632, 14.547803], [0.015763, 5.653236, 13.181712], [0.010861, 8.304456, 12.053728], [7.314151, 6.136806, 10.731194], [1.460485, 8.783773, 9.558494], [0.011452, 6.627727, 8.218046], [0.011626, 9.294872, 7.074558], [1.414863, 7.091585, 5.680656]]}}, {"cell": "Σ11(113) tilt boundary with one Bi", "site": "in place of one Au, 0.2 Å from site 1, with like sites only 2.75 Å apart, 11 neighbours at 2.81–3.12 Å and the next at 3.92", "energy_from_the_grain_eV": -0.271, "k_mesh": [4, 4, 2], "energy_eV": -1262942.1971090247, "stress_GPa": [[0.5735, 0.0049, 0.0105], [0.0049, -0.0469, 0.0503], [0.0105, 0.0503, -0.7001]], "total_site_moment_bohr_magnetons": 0.0, "start_made_by": "relaxation in the learned potential PET-OMat", "start_angstrom": {"symbols": ["Au", "Au", "Au", "Au", "Au", "Au", "Au", "Au", "Au", "Au", "Au", "Au", "Au", "Au", "Au", "Au", "Au", "Au", "Au", "Au", "Au", "Au", "Au", "Au", "Au", "Au", "Au", "Au", "Au", "Au", "Au", "Au", "Au", "Au", "Au", "Au", "Au", "Au", "Au", "Au", "Au", "Au", "Au", "Au", "Au", "Au", "Au", "Au", "Au", "Au", "Au", "Au", "Au", "Au", "Au", "Au", "Au", "Au", "Au", "Au", "Au", "Au", "Au", "Au", "Au", "Au", "Au", "Au", "Au", "Au", "Au", "Bi", "Au", "Au", "Au", "Au", "Au", "Au", "Au", "Au", "Au", "Au", "Au", "Au", "Au", "Au", "Au", "Au", "Au", "Au", "Au", "Au", "Au", "Au", "Au", "Au"], "cell": [[8.748961, 0.0, 0.0], [0.0, 9.672341, 0.0], [-1.45816, 0.322411, 20.203903]], "positions": [[1.455725, 0.77025, 15.908614], [1.461152, 3.412079, 17.027562], [0.006543, 1.239303, 18.367693], [0.014759, 3.88908, 19.514626], [2.927891, 1.42959, 0.637443], [2.931086, 4.051724, 1.792444], [1.474389, 1.876081, 3.166745], [1.528906, 4.500077, 4.283846], [0.004245, 2.978332, 14.546211], [1.472247, 0.774819, 13.171675], [1.483054, 3.416263, 12.062947], [0.013064, 1.223046, 10.716202], [2.927159, 3.9109, 9.531572], [1.483082, 1.748935, 8.236074], [1.448252, 4.377528, 7.044397], [2.929878, 2.235874, 5.68756], [2.915343, 5.614246, 15.897955], [2.92068, 8.248134, 17.044631], [1.463836, 6.087028, 18.353569], [1.46834, 8.733795, 19.54288], [4.380821, 6.251543, 0.618131], [4.380248, 8.925703, 1.81355], [2.93434, 6.735864, 3.11592], [2.940168, 9.331156, 4.308811], [1.462493, 7.817517, 14.539884], [2.93287, 5.63041, 13.15621], [2.928271, 8.25693, 12.037512], [1.476586, 6.098997, 10.679293], [4.370357, 8.719837, 9.545877], [2.925679, 6.567175, 8.155785], [2.91984, 9.239107, 7.0588], [4.383931, 7.073961, 5.658273], [4.372461, 0.77209, 15.908367], [4.380768, 3.412672, 17.041172], [2.922968, 1.239633, 18.366496], [2.922554, 3.88919, 19.513169], [5.844233, 1.405803, 0.632997], [5.827339, 4.037972, 1.793976], [4.395563, 1.87574, 3.166572], [4.347886, 4.498835, 4.283336], [2.925435, 2.983837, 14.546766], [4.390725, 0.773695, 13.170963], [4.377294, 3.415666, 12.063117], [2.92794, 1.26191, 10.711716], [5.805051, 3.866213, 9.616881], [4.367012, 1.748581, 8.236426], [4.394241, 4.377403, 7.043718], [5.821653, 2.150314, 5.745938], [5.829819, 5.611862, 15.898791], [5.835248, 8.24703, 17.046054], [4.384879, 6.081144, 18.3651], [4.386223, 8.722859, 19.548124], [7.301714, 6.229355, 0.647277], [7.306104, 8.880549, 1.819258], [5.81031, 6.764329, 3.109008], [5.842972, 9.3382, 4.313586], [4.380844, 7.81677, 14.540131], [5.849484, 5.61586, 13.155568], [5.845626, 8.239929, 12.035559], [4.382536, 6.098187, 10.680081], [7.300123, 8.695324, 9.544814], [5.830661, 6.576467, 8.179403], [5.796885, 9.239452, 7.097272], [7.303801, 7.254975, 5.716792], [7.288488, 0.771154, 15.911205], [7.291797, 3.413609, 17.043701], [5.838769, 1.237324, 18.368486], [5.842422, 3.884444, 19.539376], [0.011205, 1.405534, 0.633205], [0.033593, 4.03742, 1.794958], [7.309374, 1.834499, 3.140039], [7.312684, 4.549556, 4.459538], [5.841446, 2.977931, 14.549647], [7.305537, 0.764632, 13.1754], [7.303813, 3.401085, 12.062699], [5.843142, 1.222721, 10.715704], [0.048736, 3.866769, 9.617121], [7.29986, 1.690829, 8.256385], [7.296387, 4.34023, 7.271148], [0.037189, 2.150707, 5.744761], [-0.003844, 5.612601, 15.89678], [0.001073, 8.247361, 17.04554], [7.292639, 6.081476, 18.365189], [7.29902, 8.722506, 19.548916], [1.473108, 6.250923, 0.61877], [1.483643, 8.925538, 1.813742], [0.057369, 6.764562, 3.10932], [0.037276, 9.338124, 4.313641], [7.296092, 7.810285, 14.541037], [0.016765, 5.616012, 13.153812], [0.010885, 8.240473, 12.035401], [7.303213, 6.069845, 10.676662], [1.480839, 8.720734, 9.54601], [0.020295, 6.57664, 8.180162], [0.043685, 9.239806, 7.097176], [1.474186, 7.073148, 5.659382]]}, "relaxed_by_dft_angstrom": {"symbols": ["Au", "Au", "Au", "Au", "Au", "Au", "Au", "Au", "Au", "Au", "Au", "Au", "Au", "Au", "Au", "Au", "Au", "Au", "Au", "Au", "Au", "Au", "Au", "Au", "Au", "Au", "Au", "Au", "Au", "Au", "Au", "Au", "Au", "Au", "Au", "Au", "Au", "Au", "Au", "Au", "Au", "Au", "Au", "Au", "Au", "Au", "Au", "Au", "Au", "Au", "Au", "Au", "Au", "Au", "Au", "Au", "Au", "Au", "Au", "Au", "Au", "Au", "Au", "Au", "Au", "Au", "Au", "Au", "Au", "Au", "Au", "Bi", "Au", "Au", "Au", "Au", "Au", "Au", "Au", "Au", "Au", "Au", "Au", "Au", "Au", "Au", "Au", "Au", "Au", "Au", "Au", "Au", "Au", "Au", "Au", "Au"], "cell": [[8.748961, 0.0, 0.0], [0.0, 9.672341, 0.0], [-1.45816, 0.322411, 20.203903]], "positions": [[1.46137, 0.781829, 15.915129], [1.463748, 3.42556, 17.040561], [0.007331, 1.25401, 18.371846], [0.011567, 3.896903, 19.527911], [2.928316, 1.428444, 0.643442], [2.931242, 4.045727, 1.802702], [1.473262, 1.863629, 3.170203], [1.525338, 4.486626, 4.294333], [0.008006, 2.985655, 14.544494], [1.473163, 0.780437, 13.174966], [1.475394, 3.422516, 12.054587], [0.016074, 1.240424, 10.718149], [2.926288, 3.910814, 9.540651], [1.480561, 1.742933, 8.232136], [1.459216, 4.370293, 7.052418], [2.928288, 2.208419, 5.693818], [2.920935, 5.618785, 15.898301], [2.923391, 8.258006, 17.044814], [1.466784, 6.094124, 18.358631], [1.466634, 8.73605, 19.542122], [4.385215, 6.245741, 0.624062], [4.376598, 8.909955, 1.811497], [2.929676, 6.722385, 3.126302], [2.933821, 9.313703, 4.309974], [1.466203, 7.820334, 14.540141], [2.929735, 5.62954, 13.15423], [2.926533, 8.262679, 12.035], [1.469879, 6.103958, 10.682235], [4.377195, 8.72373, 9.545416], [2.925849, 6.566738, 8.174027], [2.925585, 9.226211, 7.06482], [4.378266, 7.057777, 5.671666], [4.376968, 0.785525, 15.914667], [4.384913, 3.426126, 17.045183], [2.921477, 1.253975, 18.372268], [2.925937, 3.897109, 19.527765], [5.842846, 1.40159, 0.633144], [5.824413, 4.024578, 1.808297], [4.389595, 1.86396, 3.170024], [4.339129, 4.485818, 4.295589], [2.92511, 2.986778, 14.548197], [4.388865, 0.778972, 13.17371], [4.377769, 3.421747, 12.054731], [2.927284, 1.262817, 10.709139], [5.815753, 3.876993, 9.59546], [4.371762, 1.742745, 8.233849], [4.389896, 4.371232, 7.053815], [5.816486, 2.136407, 5.741212], [5.836087, 5.621547, 15.89709], [5.837794, 8.257296, 17.044426], [4.38621, 6.088996, 18.36282], [4.384883, 8.725807, 19.545296], [7.301572, 6.224197, 0.649991], [7.30265, 8.87362, 1.815214], [5.80319, 6.750225, 3.115417], [5.830237, 9.325775, 4.307185], [4.383393, 7.821939, 14.537598], [5.847086, 5.625429, 13.152304], [5.845756, 8.255411, 12.031335], [4.384197, 6.104239, 10.682436], [7.30217, 8.711673, 9.541465], [5.844362, 6.566957, 8.175445], [5.801694, 9.227734, 7.089203], [7.30173, 7.238433, 5.697377], [7.292939, 0.784312, 15.915174], [7.294283, 3.426539, 17.042541], [5.839474, 1.251331, 18.369194], [5.842918, 3.891152, 19.548994], [0.012014, 1.401647, 0.632697], [0.039038, 4.023664, 1.80669], [7.305424, 1.821321, 3.140843], [7.308495, 4.536093, 4.426832], [5.84089, 2.988634, 14.541251], [7.304849, 0.778042, 13.174838], [7.303514, 3.416884, 12.050639], [5.840257, 1.240543, 10.717461], [0.03695, 3.877601, 9.59423], [7.301658, 1.680879, 8.255593], [7.300018, 4.308894, 7.227796], [0.039875, 2.133817, 5.738455], [0.003239, 5.619017, 15.89739], [0.004405, 8.257242, 17.045012], [7.293791, 6.089386, 18.363949], [7.297315, 8.725212, 19.544532], [1.473161, 6.24634, 0.621945], [1.481378, 8.911718, 1.811075], [0.057461, 6.748561, 3.109494], [0.034793, 9.323035, 4.306152], [7.299017, 7.82295, 14.537896], [0.011918, 5.625666, 13.151838], [0.011611, 8.25573, 12.034339], [7.301936, 6.089499, 10.676271], [1.476929, 8.724569, 9.544979], [0.009005, 6.566998, 8.175271], [0.049421, 9.227044, 7.089482], [1.475616, 7.061706, 5.670942]]}}, {"cell": "Σ11(113) tilt boundary with one Bi", "site": "in place of one Au, 0.1 Å from site 2, with like sites only 2.92 Å apart, 12 neighbours at 2.95–3.06 Å and the next at 4.05", "energy_from_the_grain_eV": -0.094, "k_mesh": [4, 4, 2], "energy_eV": -1262942.0101077016, "stress_GPa": [[0.5171, 0.0102, 0.0137], [0.0102, 0.0905, -0.0305], [0.0137, -0.0305, -0.8649]], "total_site_moment_bohr_magnetons": 0.0, "start_made_by": "relaxation in the learned potential PET-OMat", "start_angstrom": {"symbols": ["Au", "Bi", "Au", "Au", "Au", "Au", "Au", "Au", "Au", "Au", "Au", "Au", "Au", "Au", "Au", "Au", "Au", "Au", "Au", "Au", "Au", "Au", "Au", "Au", "Au", "Au", "Au", "Au", "Au", "Au", "Au", "Au", "Au", "Au", "Au", "Au", "Au", "Au", "Au", "Au", "Au", "Au", "Au", "Au", "Au", "Au", "Au", "Au", "Au", "Au", "Au", "Au", "Au", "Au", "Au", "Au", "Au", "Au", "Au", "Au", "Au", "Au", "Au", "Au", "Au", "Au", "Au", "Au", "Au", "Au", "Au", "Au", "Au", "Au", "Au", "Au", "Au", "Au", "Au", "Au", "Au", "Au", "Au", "Au", "Au", "Au", "Au", "Au", "Au", "Au", "Au", "Au", "Au", "Au", "Au", "Au"], "cell": [[8.748961, 0.0, 0.0], [0.0, 9.672341, 0.0], [-1.45816, 0.322411, 20.203903]], "positions": [[1.472958, 0.646527, 15.857275], [1.456831, 3.389203, 16.974196], [-0.02969, 1.16941, 18.426919], [-0.019411, 3.865117, 19.631569], [2.926029, 1.378186, 0.665352], [2.92954, 4.000757, 1.87276], [1.474486, 1.807064, 3.177949], [1.479906, 4.436889, 4.329562], [-0.043847, 2.996229, 14.420409], [1.466025, 0.831852, 13.12589], [1.472471, 3.469868, 11.97024], [0.008057, 1.298317, 10.668102], [2.929903, 3.938103, 9.513356], [1.469903, 1.770335, 8.182995], [1.463792, 4.411476, 7.061819], [2.927756, 2.216557, 5.682699], [2.965476, 5.699077, 15.86954], [2.949956, 8.249509, 17.089477], [1.466111, 6.12425, 18.413881], [1.471315, 8.710663, 19.613542], [4.388458, 6.19907, 0.693233], [4.388639, 8.836966, 1.863698], [2.932239, 6.649666, 3.18661], [2.931283, 9.275568, 4.324419], [1.464968, 7.792821, 14.499091], [2.941979, 5.649798, 13.128154], [2.927485, 8.301942, 12.023204], [1.472933, 6.145124, 10.667283], [4.38126, 8.769335, 9.528301], [2.925451, 6.609954, 8.183365], [2.922629, 9.24516, 7.063181], [4.384581, 7.056336, 5.687848], [4.377659, 0.816242, 15.908154], [4.423486, 3.435284, 17.050902], [2.962663, 1.171114, 18.423881], [2.952313, 3.866028, 19.631141], [5.852242, 1.351233, 0.690979], [5.855975, 3.990259, 1.888865], [4.386763, 1.807037, 3.178521], [4.391246, 4.436591, 4.327947], [2.965173, 2.991624, 14.419849], [4.39829, 0.818802, 13.143455], [4.408526, 3.467039, 11.973808], [2.932705, 1.298466, 10.668618], [5.842483, 3.939676, 9.508592], [4.38317, 1.768984, 8.179124], [4.379878, 4.412127, 7.059312], [5.843173, 2.216357, 5.688464], [5.82557, 5.674488, 15.899114], [5.844123, 8.276796, 17.061748], [4.381422, 6.051081, 18.39379], [4.405033, 8.660692, 19.603094], [7.302858, 6.169396, 0.683637], [7.303647, 8.815814, 1.870873], [5.848935, 6.644085, 3.189101], [5.845056, 9.272113, 4.32692], [4.388666, 7.895694, 14.525713], [5.853711, 5.668581, 13.153557], [5.843063, 8.295915, 12.013431], [4.389755, 6.1441, 10.671344], [7.303002, 8.769165, 9.529395], [5.841376, 6.612397, 8.184112], [5.840432, 9.246789, 7.064734], [7.30168, 7.058892, 5.689547], [7.311499, 0.817374, 15.908146], [7.238989, 3.435084, 17.050673], [5.841856, 1.218142, 18.394499], [5.841769, 3.848169, 19.594639], [-0.002438, 1.35069, 0.691988], [0.00454, 3.989913, 1.889399], [7.304723, 1.801, 3.195392], [7.309773, 4.439068, 4.341382], [5.83571, 3.030423, 14.515417], [7.286468, 0.820599, 13.143017], [7.285071, 3.468102, 11.971721], [5.844168, 1.291713, 10.660006], [0.012013, 3.938531, 9.516071], [7.30342, 1.768534, 8.181195], [7.298537, 4.412449, 7.069314], [0.0146, 2.216412, 5.687457], [-0.064122, 5.699787, 15.868914], [-0.010118, 8.25165, 17.085584], [7.299587, 6.052045, 18.39251], [7.286675, 8.659378, 19.60284], [1.468475, 6.198366, 0.692584], [1.469508, 8.836586, 1.862991], [0.016001, 6.643513, 3.188583], [0.01826, 9.272205, 4.327173], [7.290187, 7.897952, 14.523948], [0.016812, 5.649731, 13.127989], [0.010082, 8.301248, 12.022367], [7.302916, 6.144131, 10.671521], [1.468915, 8.77429, 9.533475], [0.010852, 6.612211, 8.185302], [0.009073, 9.246375, 7.065328], [1.468948, 7.055942, 5.686978]]}, "relaxed_by_dft_angstrom": {"symbols": ["Au", "Bi", "Au", "Au", "Au", "Au", "Au", "Au", "Au", "Au", "Au", "Au", "Au", "Au", "Au", "Au", "Au", "Au", "Au", "Au", "Au", "Au", "Au", "Au", "Au", "Au", "Au", "Au", "Au", "Au", "Au", "Au", "Au", "Au", "Au", "Au", "Au", "Au", "Au", "Au", "Au", "Au", "Au", "Au", "Au", "Au", "Au", "Au", "Au", "Au", "Au", "Au", "Au", "Au", "Au", "Au", "Au", "Au", "Au", "Au", "Au", "Au", "Au", "Au", "Au", "Au", "Au", "Au", "Au", "Au", "Au", "Au", "Au", "Au", "Au", "Au", "Au", "Au", "Au", "Au", "Au", "Au", "Au", "Au", "Au", "Au", "Au", "Au", "Au", "Au", "Au", "Au", "Au", "Au", "Au", "Au"], "cell": [[8.748961, 0.0, 0.0], [0.0, 9.672341, 0.0], [-1.45816, 0.322411, 20.203903]], "positions": [[1.468299, 0.693457, 15.861064], [1.4634, 3.414475, 16.989304], [-0.025715, 1.1833, 18.418457], [-0.018297, 3.864788, 19.62739], [2.927508, 1.363636, 0.66716], [2.926699, 3.99147, 1.870293], [1.47373, 1.800154, 3.178258], [1.473939, 4.434475, 4.326089], [-0.033917, 3.003755, 14.434587], [1.468231, 0.832651, 13.126493], [1.471845, 3.474716, 11.98474], [0.007089, 1.300549, 10.67267], [2.928408, 3.936252, 9.517592], [1.468291, 1.767631, 8.185244], [1.467212, 4.408158, 7.063598], [2.92769, 2.214275, 5.685133], [2.974835, 5.705785, 15.881271], [2.94143, 8.267135, 17.080536], [1.464764, 6.122496, 18.418078], [1.470501, 8.707188, 19.606574], [4.388761, 6.190638, 0.688134], [4.389267, 8.824629, 1.860309], [2.930129, 6.643184, 3.18473], [2.930772, 9.272371, 4.323503], [1.466736, 7.821286, 14.517914], [2.93314, 5.659345, 13.139557], [2.925661, 8.301732, 12.023837], [1.468739, 6.140656, 10.673712], [4.382243, 8.766034, 9.528588], [2.925088, 6.60758, 8.186222], [2.923999, 9.243098, 7.065409], [4.386306, 7.053136, 5.685025], [4.383812, 0.818711, 15.903281], [4.428717, 3.434769, 17.057335], [2.962355, 1.184052, 18.416821], [2.949274, 3.864978, 19.629984], [5.849511, 1.342171, 0.685687], [5.851686, 3.981192, 1.88168], [4.38443, 1.801015, 3.179562], [4.387002, 4.434206, 4.322797], [2.973665, 3.00457, 14.437702], [4.397095, 0.823312, 13.141579], [4.402205, 3.471902, 11.983118], [2.93017, 1.299657, 10.672028], [5.84207, 3.93877, 9.511133], [4.383824, 1.767263, 8.181937], [4.381888, 4.409133, 7.059684], [5.84306, 2.217121, 5.686982], [5.833894, 5.675451, 15.894214], [5.842183, 8.275696, 17.061086], [4.381995, 6.051948, 18.387799], [4.399395, 8.659136, 19.593465], [7.301154, 6.164271, 0.676422], [7.303674, 8.80864, 1.86125], [5.847771, 6.636762, 3.182786], [5.845228, 9.269885, 4.322552], [4.391254, 7.899356, 14.52591], [5.84831, 5.674612, 13.14923], [5.842062, 8.298784, 12.010372], [4.384578, 6.139455, 10.674244], [7.302207, 8.767051, 9.528537], [5.843454, 6.605475, 8.182829], [5.842052, 9.242093, 7.064765], [7.30357, 7.055484, 5.684029], [7.302842, 0.818556, 15.904316], [7.246738, 3.436834, 17.055435], [5.843018, 1.21075, 18.396399], [5.840833, 3.840752, 19.595838], [0.004113, 1.340709, 0.686537], [0.00428, 3.980575, 1.880798], [7.301557, 1.79517, 3.185283], [7.306462, 4.434918, 4.33126], [5.843504, 3.04254, 14.514424], [7.287655, 0.824376, 13.14222], [7.287277, 3.471236, 11.981256], [5.843132, 1.295765, 10.661826], [0.011309, 3.93611, 9.519162], [7.304149, 1.765806, 8.181549], [7.301387, 4.407868, 7.065736], [0.012417, 2.216063, 5.684645], [-0.055487, 5.705803, 15.881299], [-0.005484, 8.266814, 17.081198], [7.294899, 6.053659, 18.389115], [7.289462, 8.658824, 19.594655], [1.466749, 6.190305, 0.68846], [1.470839, 8.824511, 1.861473], [0.013689, 6.637333, 3.182341], [0.015381, 9.270397, 4.321203], [7.291591, 7.900423, 14.526112], [0.012829, 5.657951, 13.140381], [0.008044, 8.301307, 12.025398], [7.302174, 6.138561, 10.674267], [1.466663, 8.771057, 9.536073], [0.0103, 6.607695, 8.185509], [0.012239, 9.243011, 7.063644], [1.471401, 7.052964, 5.685962]]}}, {"cell": "clean Σ5(100) twist boundary", "k_mesh": [4, 4, 2], "energy_eV": -1316346.947718376, "stress_GPa": [[1.8846, -0.038, -0.0541], [-0.038, 1.7833, 0.018], [-0.0541, 0.018, 0.1908]], "total_site_moment_bohr_magnetons": 0.0, "start_made_by": "relaxation in the learned potential PET-OMat", "start_angstrom": {"symbols": ["Au", "Au", "Au", "Au", "Au", "Au", "Au", "Au", "Au", "Au", "Au", "Au", "Au", "Au", "Au", "Au", "Au", "Au", "Au", "Au", "Au", "Au", "Au", "Au", "Au", "Au", "Au", "Au", "Au", "Au", "Au", "Au", "Au", "Au", "Au", "Au", "Au", "Au", "Au", "Au", "Au", "Au", "Au", "Au", "Au", "Au", "Au", "Au", "Au", "Au", "Au", "Au", "Au", "Au", "Au", "Au", "Au", "Au", "Au", "Au", "Au", "Au", "Au", "Au", "Au", "Au", "Au", "Au", "Au", "Au", "Au", "Au", "Au", "Au", "Au", "Au", "Au", "Au", "Au", "Au", "Au", "Au", "Au", "Au", "Au", "Au", "Au", "Au", "Au", "Au", "Au", "Au", "Au", "Au", "Au", "Au", "Au", "Au", "Au", "Au"], "cell": [[8.748961, -2.91632, 0.0], [2.91632, 8.748961, 0.0], [1.749792, -0.583264, 21.268301]], "positions": [[10.52832, 2.248546, 17.20622], [4.685574, 2.324675, 16.860195], [4.673985, 5.31329, 17.206249], [7.675675, 2.337467, 17.205697], [10.43812, -0.601266, 17.205359], [11.928068, 3.802462, 19.191777], [6.127068, 3.735578, 19.197805], [9.05504, 0.870618, 19.289798], [3.24663, 0.924336, 19.188972], [3.276237, 3.7679, 19.193999], [0.018773, 0.001207, 0.010574], [10.527249, -0.582976, 21.277035], [10.520151, 2.338549, 21.267928], [2.93247, 2.913242, 0.02152], [2.925372, 5.834768, 0.012413], [1.524553, 1.449329, 2.097671], [10.176384, 1.483891, 2.09545], [10.205991, 4.327455, 2.100476], [4.397581, 4.381173, 1.99965], [7.325553, 1.516214, 2.091643], [2.9243, 3.003246, 4.083229], [3.014501, 5.853057, 4.08409], [5.776946, 2.914324, 4.083752], [8.778636, -0.061499, 4.0832], [8.767047, 2.927117, 4.429254], [2.695462, 1.97962, 14.71824], [10.855504, 3.252784, 14.71735], [4.333188, 4.31359, 14.71738], [6.668658, 2.67314, 14.717902], [9.053063, 0.868845, 15.063404], [4.685056, 2.32728, 12.633801], [4.145741, 6.396571, 12.731822], [9.364015, -1.114792, 12.734627], [8.74641, 2.862464, 12.725794], [11.046468, 1.177823, 12.729601], [9.642631, -3.206745, 10.644724], [9.058894, 0.871101, 10.633778], [2.635133, 2.047729, 10.646564], [10.817488, 3.204062, 10.642885], [4.393726, 4.380691, 10.655671], [8.767564, 2.924512, 8.655648], [2.406153, 4.073968, 8.559848], [4.706211, 2.389328, 8.563655], [4.088606, 6.366584, 8.554822], [9.30688, -1.14478, 8.557627], [10.757159, 3.272172, 6.571209], [4.399557, 4.382946, 6.226045], [6.783963, 2.578652, 6.571547], [9.119432, 0.938202, 6.572069], [2.597117, 1.999008, 6.572098], [4.695679, -0.667775, 17.20622], [10.518215, 5.240995, 16.860195], [7.590305, -0.519351, 17.206249], [1.843034, -0.578853, 17.205697], [7.521799, 5.231375, 17.205359], [6.095427, 0.886142, 19.191777], [9.043388, -2.097063, 19.197805], [6.138719, 6.703259, 19.289798], [9.079271, 3.840657, 19.188972], [9.108878, 6.684221, 19.193999], [5.851414, 2.917528, 0.010574], [7.610928, 5.249665, 21.277035], [4.68751, -0.577771, 21.267928], [8.765111, 5.829563, 0.02152], [5.841692, 0.002127, 0.012413], [7.357194, 4.36565, 2.097671], [4.343743, -1.432429, 2.09545], [4.37335, 1.411135, 2.100476], [7.313901, -1.451468, 1.99965], [4.409232, 7.348855, 2.091643], [8.756941, 5.919566, 4.083229], [5.930821, 0.020416, 4.08409], [11.609587, 5.830644, 4.083752], [5.862316, 5.771142, 4.0832], [2.934406, 0.010796, 4.429254], [8.528103, 4.89594, 14.71824], [5.022863, 0.336463, 14.71735], [7.249509, -1.519051, 14.71738], [9.584978, -3.159501, 14.717902], [6.136743, 6.701486, 15.063404], [10.517697, 5.2436, 12.633801], [7.062061, 0.56393, 12.731822], [6.447695, 4.717849, 12.734627], [2.913769, -0.053857, 12.725794], [5.213827, -1.738497, 12.729601], [6.72631, 2.625896, 10.644724], [6.142574, 6.703742, 10.633778], [8.467774, 4.96405, 10.646564], [4.984847, 0.287742, 10.642885], [7.310047, -1.45195, 10.655671], [2.934923, 0.008191, 8.655648], [5.322473, -1.758673, 8.559848], [10.538852, 5.305648, 8.563655], [7.004926, 0.533943, 8.554822], [6.39056, 4.687861, 8.557627], [4.924518, 0.355851, 6.571209], [7.315878, -1.449695, 6.226045], [3.867642, 8.411293, 6.571547], [6.203112, 6.770843, 6.572069], [8.429758, 4.915328, 6.572098]]}, "relaxed_by_dft_angstrom": {"symbols": ["Au", "Au", "Au", "Au", "Au", "Au", "Au", "Au", "Au", "Au", "Au", "Au", "Au", "Au", "Au", "Au", "Au", "Au", "Au", "Au", "Au", "Au", "Au", "Au", "Au", "Au", "Au", "Au", "Au", "Au", "Au", "Au", "Au", "Au", "Au", "Au", "Au", "Au", "Au", "Au", "Au", "Au", "Au", "Au", "Au", "Au", "Au", "Au", "Au", "Au", "Au", "Au", "Au", "Au", "Au", "Au", "Au", "Au", "Au", "Au", "Au", "Au", "Au", "Au", "Au", "Au", "Au", "Au", "Au", "Au", "Au", "Au", "Au", "Au", "Au", "Au", "Au", "Au", "Au", "Au", "Au", "Au", "Au", "Au", "Au", "Au", "Au", "Au", "Au", "Au", "Au", "Au", "Au", "Au", "Au", "Au", "Au", "Au", "Au", "Au"], "cell": [[8.748961, -2.91632, 0.0], [2.91632, 8.748961, 0.0], [1.749792, -0.583264, 21.268301]], "positions": [[10.526207, 2.264002, 17.208182], [4.684093, 2.327112, 16.847706], [4.674184, 5.304876, 17.207951], [7.659124, 2.337966, 17.210229], [10.451172, -0.59909, 17.207412], [11.932421, 3.810074, 19.191038], [6.125629, 3.748337, 19.205041], [9.05925, 0.8701, 19.289341], [3.245659, 0.915497, 19.188831], [3.271506, 3.769402, 19.191925], [0.018774, 0.001207, 0.010574], [10.532606, -0.584734, 21.27878], [10.524332, 2.340078, 21.271041], [2.928289, 2.911713, 0.018408], [2.920015, 5.836526, 0.010669], [1.5202, 1.441717, 2.098411], [10.181115, 1.48239, 2.097524], [10.206961, 4.336295, 2.100617], [4.393371, 4.381691, 2.000107], [7.326992, 1.503454, 2.084407], [2.926414, 2.98779, 4.081267], [3.001449, 5.850881, 4.082037], [5.793497, 2.913825, 4.07922], [8.778437, -0.053084, 4.081498], [8.768527, 2.92468, 4.441743], [2.686326, 1.989192, 14.716188], [10.850295, 3.246172, 14.715649], [4.344153, 4.324686, 14.715418], [6.682198, 2.663608, 14.71337], [9.05571, 0.869907, 15.075893], [4.681378, 2.329391, 12.634258], [4.146825, 6.405272, 12.732562], [9.359488, -1.122446, 12.734768], [8.755216, 2.871808, 12.718558], [11.051153, 1.176186, 12.731675], [9.642631, -3.206745, 10.644724], [9.061322, 0.867369, 10.63689], [2.629792, 2.049537, 10.64482], [10.822828, 3.202255, 10.644629], [4.391299, 4.384423, 10.652558], [8.771243, 2.922401, 8.655191], [2.401467, 4.075605, 8.557774], [4.697404, 2.379983, 8.570891], [4.093133, 6.374237, 8.554681], [9.305796, -1.153481, 8.556887], [10.766295, 3.262599, 6.573261], [4.396911, 4.381885, 6.213555], [6.770423, 2.588183, 6.576078], [9.108468, 0.927105, 6.574031], [2.602325, 2.005619, 6.5738], [4.693566, -0.652319, 17.208182], [10.516734, 5.243432, 16.847706], [7.590505, -0.527765, 17.207951], [1.826484, -0.578354, 17.210229], [7.534852, 5.233551, 17.207412], [6.09978, 0.893754, 19.191038], [9.041949, -2.084303, 19.205041], [6.142929, 6.702741, 19.289341], [9.0783, 3.831817, 19.188831], [9.104147, 6.685722, 19.191925], [5.851414, 2.917528, 0.010574], [7.616285, 5.247906, 21.27878], [4.691691, -0.576242, 21.271041], [8.760929, 5.828033, 0.018408], [5.836336, 0.003885, 0.010669], [7.352841, 4.358038, 2.098411], [4.348474, -1.433931, 2.097524], [4.374321, 1.419974, 2.100617], [7.309692, -1.450949, 2.000107], [4.410671, 7.336095, 2.084407], [8.759055, 5.90411, 4.081267], [5.917769, 0.018241, 4.082037], [11.626137, 5.830146, 4.07922], [5.862116, 5.779556, 4.081498], [2.935887, 0.008359, 4.441743], [8.518966, 4.905513, 14.716188], [5.017655, 0.329852, 14.715649], [7.260473, -1.507954, 14.715418], [9.598518, -3.169032, 14.71337], [6.139389, 6.702547, 15.075893], [10.514018, 5.245711, 12.634258], [7.063145, 0.572632, 12.732562], [6.443167, 4.710195, 12.734768], [2.922576, -0.044512, 12.718558], [5.218513, -1.740134, 12.731675], [6.72631, 2.625896, 10.644724], [6.145001, 6.700009, 10.63689], [8.462433, 4.965857, 10.64482], [4.990188, 0.285934, 10.644629], [7.307619, -1.448218, 10.652558], [2.938603, 0.00608, 8.655191], [5.317788, -1.757035, 8.557774], [10.530045, 5.296304, 8.570891], [7.009453, 0.541597, 8.554681], [6.389475, 4.67916, 8.556887], [4.933654, 0.346279, 6.573261], [7.313232, -1.450756, 6.213555], [3.854103, 8.420824, 6.576078], [6.192147, 6.759746, 6.574031], [8.434966, 4.92194, 6.5738]]}}, {"cell": "Σ5(100) twist boundary with one Bi", "site": "in place of one Au, 0.0 Å from site 2, 12 neighbours at 3.00–3.20 Å and the next at 4.04", "energy_from_the_grain_eV": -0.752, "k_mesh": [4, 4, 2], "energy_eV": -1315594.5265851847, "stress_GPa": [[1.0008, -0.0056, -0.0512], [-0.0056, 0.9577, 0.0259], [-0.0512, 0.0259, -0.5108]], "total_site_moment_bohr_magnetons": 0.0, "start_made_by": "relaxation in the learned potential PET-OMat", "start_angstrom": {"symbols": ["Au", "Au", "Au", "Au", "Au", "Au", "Au", "Au", "Au", "Au", "Au", "Au", "Au", "Au", "Au", "Au", "Au", "Au", "Au", "Au", "Au", "Au", "Au", "Au", "Bi", "Au", "Au", "Au", "Au", "Au", "Au", "Au", "Au", "Au", "Au", "Au", "Au", "Au", "Au", "Au", "Au", "Au", "Au", "Au", "Au", "Au", "Au", "Au", "Au", "Au", "Au", "Au", "Au", "Au", "Au", "Au", "Au", "Au", "Au", "Au", "Au", "Au", "Au", "Au", "Au", "Au", "Au", "Au", "Au", "Au", "Au", "Au", "Au", "Au", "Au", "Au", "Au", "Au", "Au", "Au", "Au", "Au", "Au", "Au", "Au", "Au", "Au", "Au", "Au", "Au", "Au", "Au", "Au", "Au", "Au", "Au", "Au", "Au", "Au", "Au"], "cell": [[8.748961, -2.91632, 0.0], [2.91632, 8.748961, 0.0], [1.749792, -0.583264, 21.268301]], "positions": [[10.537007, 2.266058, 17.209716], [4.683323, 2.333678, 16.847846], [4.67582, 5.310284, 17.207015], [7.674631, 2.343882, 17.204396], [10.453412, -0.59272, 17.204789], [11.941052, 3.808461, 19.190108], [6.124901, 3.746007, 19.181809], [9.062997, 0.8769, 19.282486], [3.253363, 0.914568, 19.163957], [3.270996, 3.768993, 19.189567], [0.036501, 0.00515, -0.019904], [10.525801, -0.601085, 21.247767], [10.527833, 2.341053, 21.264572], [2.931429, 2.897175, -0.009976], [2.941325, 5.827879, -0.019772], [1.504571, 1.412092, 2.079898], [10.194903, 1.443899, 2.033191], [10.250497, 4.349927, 2.035125], [4.394223, 4.381079, 1.987812], [7.288017, 1.486476, 2.019078], [2.854287, 2.976169, 4.08235], [3.085207, 5.829986, 4.090184], [5.707532, 2.936386, 4.086299], [8.758531, -0.139805, 4.090051], [8.763443, 2.92133, 4.484485], [2.686836, 1.997025, 14.721193], [10.845832, 3.256087, 14.724453], [4.336492, 4.331581, 14.723016], [6.683635, 2.681056, 14.722463], [9.05898, 0.881254, 15.0745], [4.689993, 2.344217, 12.653354], [4.142632, 6.41232, 12.754369], [9.354619, -1.107334, 12.755974], [8.752169, 2.885829, 12.71426], [11.042124, 1.192036, 12.745771], [9.642114, -3.202251, 10.690711], [9.058762, 0.884964, 10.640837], [2.627541, 2.057669, 10.694123], [10.811715, 3.208159, 10.64497], [4.385221, 4.393017, 10.68534], [8.768027, 2.924524, 8.615275], [2.407858, 4.083787, 8.583392], [4.673315, 2.357512, 8.640079], [4.11008, 6.404242, 8.621308], [9.331441, -1.169118, 8.627626], [10.851962, 3.269293, 6.624687], [4.391024, 4.386721, 6.237168], [6.670954, 2.585449, 6.629413], [9.106484, 0.835308, 6.626984], [2.664631, 2.010842, 6.601989], [4.703056, -0.659777, 17.191918], [10.51638, 5.247463, 16.850897], [7.600677, -0.515652, 17.198891], [1.834742, -0.578332, 17.199589], [7.534402, 5.229587, 17.199621], [6.10094, 0.89461, 19.165534], [9.046322, -2.086836, 19.179379], [6.153075, 6.706889, 19.268311], [9.08716, 3.834293, 19.182151], [9.112153, 6.685546, 19.166114], [5.839166, 2.926984, -0.021274], [7.619662, 5.258974, 21.247643], [4.69857, -0.577604, 21.249783], [8.772197, 5.844623, -0.009177], [5.827065, 0.004267, -0.024037], [7.342182, 4.393694, 2.035375], [4.36907, -1.406151, 2.08126], [4.347515, 1.436859, 2.083332], [7.311064, -1.451284, 1.989165], [4.443338, 7.317353, 2.066895], [8.782503, 5.988837, 4.089701], [5.907771, 0.092092, 4.085616], [11.638905, 5.757239, 4.08063], [5.935465, 5.789173, 4.083076], [2.935013, 0.008193, 4.45444], [8.519953, 4.91007, 14.717135], [5.023745, 0.34932, 14.720243], [7.2497, -1.500754, 14.720869], [9.585481, -3.154231, 14.722011], [6.137867, 6.707931, 15.074618], [10.506747, 5.245844, 12.6456], [7.07171, 0.590623, 12.748448], [6.443804, 4.716411, 12.745057], [2.923558, -0.041725, 12.749583], [5.220013, -1.736648, 12.749007], [6.732385, 2.636619, 10.645512], [6.147645, 6.702895, 10.677548], [8.46455, 4.961778, 10.643874], [4.994349, 0.294657, 10.691571], [7.307993, -1.44048, 10.688651], [2.939765, 0.009788, 8.691844], [5.293429, -1.733612, 8.624925], [10.525134, 5.309924, 8.599377], [7.012431, 0.536416, 8.584398], [6.377202, 4.677893, 8.583874], [4.934149, 0.280237, 6.601439], [7.311364, -1.4504, 6.237142], [3.849128, 8.488593, 6.605784], [6.123966, 6.75692, 6.602235], [8.429803, 5.014673, 6.626668]]}, "relaxed_by_dft_angstrom": {"symbols": ["Au", "Au", "Au", "Au", "Au", "Au", "Au", "Au", "Au", "Au", "Au", "Au", "Au", "Au", "Au", "Au", "Au", "Au", "Au", "Au", "Au", "Au", "Au", "Au", "Bi", "Au", "Au", "Au", "Au", "Au", "Au", "Au", "Au", "Au", "Au", "Au", "Au", "Au", "Au", "Au", "Au", "Au", "Au", "Au", "Au", "Au", "Au", "Au", "Au", "Au", "Au", "Au", "Au", "Au", "Au", "Au", "Au", "Au", "Au", "Au", "Au", "Au", "Au", "Au", "Au", "Au", "Au", "Au", "Au", "Au", "Au", "Au", "Au", "Au", "Au", "Au", "Au", "Au", "Au", "Au", "Au", "Au", "Au", "Au", "Au", "Au", "Au", "Au", "Au", "Au", "Au", "Au", "Au", "Au", "Au", "Au", "Au", "Au", "Au", "Au"], "cell": [[8.748961, -2.91632, 0.0], [2.91632, 8.748961, 0.0], [1.749792, -0.583264, 21.268301]], "positions": [[10.531002, 2.268263, 17.210682], [4.688197, 2.330972, 16.844754], [4.669839, 5.312198, 17.204601], [7.671436, 2.343936, 17.20653], [10.451208, -0.59219, 17.199515], [11.938469, 3.810274, 19.186929], [6.121128, 3.745652, 19.180117], [9.060813, 0.87498, 19.27999], [3.252205, 0.919684, 19.165539], [3.271827, 3.769038, 19.183043], [0.037178, 0.007464, -0.01653], [10.527429, -0.600804, 21.24456], [10.528125, 2.340112, 21.259355], [2.936157, 2.896853, -0.006047], [2.937483, 5.827326, -0.015421], [1.516539, 1.420797, 2.084346], [10.193409, 1.443795, 2.032944], [10.244856, 4.34558, 2.038232], [4.395206, 4.380869, 1.989283], [7.29463, 1.490273, 2.01588], [2.879166, 2.986162, 4.08119], [3.075557, 5.841308, 4.09645], [5.717612, 2.923816, 4.09326], [8.772275, -0.133955, 4.094309], [8.760115, 2.9127, 4.485202], [2.694511, 2.000758, 14.717727], [10.854576, 3.258658, 14.726045], [4.343474, 4.33339, 14.717458], [6.685648, 2.678674, 14.720779], [9.061677, 0.881131, 15.075738], [4.690885, 2.341391, 12.648131], [4.139813, 6.412824, 12.745978], [9.357337, -1.106395, 12.748849], [8.754676, 2.881196, 12.729174], [11.044011, 1.190737, 12.745268], [9.639779, -3.198836, 10.684971], [9.061108, 0.883803, 10.644595], [2.629667, 2.0542, 10.686944], [10.80882, 3.210935, 10.651167], [4.385006, 4.39209, 10.683179], [8.766269, 2.926152, 8.633821], [2.414596, 4.079266, 8.589934], [4.676267, 2.358285, 8.629941], [4.108391, 6.405709, 8.6097], [9.330436, -1.168453, 8.615487], [10.834766, 3.268842, 6.635199], [4.391432, 4.388487, 6.235631], [6.688082, 2.593972, 6.642276], [9.107072, 0.848853, 6.63764], [2.638829, 2.005696, 6.592491], [4.69852, -0.655831, 17.197549], [10.519132, 5.250523, 16.850835], [7.596335, -0.515653, 17.200371], [1.832882, -0.574737, 17.200097], [7.530845, 5.23352, 17.203962], [6.102916, 0.893198, 19.171741], [9.044813, -2.085874, 19.178433], [6.144364, 6.706912, 19.26984], [9.084452, 3.836279, 19.181257], [9.109112, 6.684911, 19.169578], [5.839334, 2.928182, -0.019721], [7.613989, 5.261268, 21.248832], [4.693998, -0.578607, 21.249239], [8.77408, 5.842699, -0.007781], [5.826184, -0.00077, -0.017921], [7.341669, 4.392658, 2.032821], [4.360676, -1.415841, 2.082005], [4.357109, 1.426394, 2.086955], [7.314933, -1.452671, 1.988041], [4.433726, 7.325794, 2.071462], [8.770067, 5.973955, 4.091838], [5.919215, 0.065101, 4.076378], [11.630649, 5.777917, 4.07825], [5.911254, 5.781907, 4.080578], [2.937613, 0.00818, 4.452981], [8.523216, 4.909514, 14.723274], [5.027739, 0.344079, 14.719981], [7.256859, -1.501124, 14.718348], [9.590915, -3.149089, 14.718797], [6.137119, 6.706445, 15.076514], [10.507424, 5.247232, 12.647827], [7.069895, 0.586041, 12.745701], [6.444443, 4.71696, 12.747036], [2.923611, -0.043105, 12.749406], [5.218265, -1.738375, 12.748322], [6.733597, 2.631513, 10.653049], [6.141611, 6.706362, 10.673199], [8.458166, 4.96241, 10.654752], [4.989565, 0.290733, 10.686337], [7.304973, -1.442348, 10.685098], [2.937038, 0.010109, 8.682925], [5.289567, -1.731746, 8.615026], [10.526961, 5.318242, 8.605174], [7.006611, 0.529508, 8.589341], [6.369889, 4.686312, 8.592206], [4.935538, 0.31765, 6.586635], [7.311111, -1.451678, 6.232885], [3.854666, 8.457101, 6.594452], [6.161057, 6.764451, 6.589987], [8.433617, 4.998712, 6.637627]]}}, {"cell": "Σ5(100) twist boundary with one Bi", "site": "in place of one Au, 0.3 Å from site 1, with like sites only 2.70 Å apart, 11 neighbours at 2.79–3.41 Å and the next at 3.70", "energy_from_the_grain_eV": -0.583, "k_mesh": [4, 4, 2], "energy_eV": -1315594.358072023, "stress_GPa": [[0.8732, -0.0214, -0.2087], [-0.0214, 1.0077, 0.2485], [-0.2087, 0.2485, -0.5078]], "total_site_moment_bohr_magnetons": 0.0, "start_made_by": "relaxation in the learned potential PET-OMat", "start_angstrom": {"symbols": ["Au", "Au", "Au", "Au", "Au", "Au", "Au", "Au", "Au", "Au", "Au", "Au", "Au", "Au", "Au", "Au", "Au", "Au", "Au", "Au", "Au", "Au", "Au", "Au", "Au", "Au", "Au", "Au", "Au", "Au", "Au", "Au", "Au", "Au", "Au", "Au", "Au", "Au", "Au", "Au", "Au", "Au", "Au", "Au", "Au", "Au", "Au", "Bi", "Au", "Au", "Au", "Au", "Au", "Au", "Au", "Au", "Au", "Au", "Au", "Au", "Au", "Au", "Au", "Au", "Au", "Au", "Au", "Au", "Au", "Au", "Au", "Au", "Au", "Au", "Au", "Au", "Au", "Au", "Au", "Au", "Au", "Au", "Au", "Au", "Au", "Au", "Au", "Au", "Au", "Au", "Au", "Au", "Au", "Au", "Au", "Au", "Au", "Au", "Au", "Au"], "cell": [[8.748961, -2.91632, 0.0], [2.91632, 8.748961, 0.0], [1.749792, -0.583264, 21.268301]], "positions": [[10.458107, 2.3323, 17.23692], [4.677519, 2.349294, 16.867805], [4.610797, 5.382146, 17.17948], [7.623726, 2.421966, 17.223505], [10.417321, -0.516807, 17.204716], [11.884558, 3.905486, 19.1749], [6.05916, 3.843185, 19.190547], [8.995253, 0.951749, 19.292668], [3.187057, 1.015786, 19.191236], [3.212045, 3.86765, 19.191998], [-0.029179, 0.135587, -0.01292], [10.446532, -0.461164, 21.282681], [10.454636, 2.4533, 21.278189], [2.832388, 3.033676, -0.002289], [2.842285, 5.976433, -0.033086], [1.397517, 1.620049, 2.108121], [10.10157, 1.632511, 2.095526], [10.202943, 4.513055, 2.068563], [4.253477, 4.556863, 1.941219], [7.192457, 1.645541, 2.052608], [2.665917, 3.13685, 4.179314], [3.039763, 6.027284, 4.077385], [5.542938, 3.105926, 3.93525], [8.542247, 0.170139, 4.070835], [8.928903, 3.15076, 4.321266], [2.723021, 1.901965, 14.768331], [10.914099, 3.168421, 14.727983], [4.408258, 4.247854, 14.734782], [6.714869, 2.568666, 14.699797], [9.075749, 0.854389, 15.072878], [4.728112, 2.23706, 12.65024], [4.203623, 6.303337, 12.758026], [9.415519, -1.199582, 12.770966], [8.81959, 2.777409, 12.732595], [11.114302, 1.075281, 12.762787], [9.699218, -3.312631, 10.697371], [9.15732, 0.759496, 10.643094], [2.688101, 1.923111, 10.692468], [10.902689, 3.092693, 10.685248], [4.467012, 4.261265, 10.668678], [8.876714, 2.806885, 8.65848], [2.534788, 3.94017, 8.592009], [4.789036, 2.162748, 8.645144], [4.139159, 6.278826, 8.598914], [9.444724, -1.278375, 8.567551], [10.798769, 3.224715, 6.601281], [4.317707, 4.399416, 6.204435], [6.840466, 2.382066, 6.315294], [9.400254, 0.763646, 6.552429], [2.859476, 1.84703, 6.579679], [4.644329, -0.592232, 17.230426], [10.509414, 5.26403, 16.86795], [7.534596, -0.446944, 17.179464], [1.807275, -0.493192, 17.221215], [7.505795, 5.302436, 17.201995], [6.049185, 0.98583, 19.179922], [8.988589, -1.985148, 19.185677], [6.101913, 6.774464, 19.27323], [9.019651, 3.915904, 19.207104], [9.070736, 6.765355, 19.181246], [5.764678, 3.042106, 0.00553], [7.569782, 5.35203, 21.270328], [4.623474, -0.471558, 21.235434], [8.722548, 5.933824, 0.002074], [5.76114, 0.115318, -0.005777], [7.332129, 4.475769, 2.106047], [4.318308, -1.331936, 2.053888], [4.198006, 1.557341, 2.038702], [7.22892, -1.323048, 2.013361], [4.374281, 7.501455, 2.048684], [8.725524, 6.081634, 4.149076], [5.7153, 0.206034, 4.04184], [11.619851, 6.000316, 4.090368], [5.84884, 5.916224, 4.027196], [2.873951, 0.051767, 4.399719], [8.547612, 4.801275, 14.759627], [5.076634, 0.258046, 14.721791], [7.29817, -1.57934, 14.738983], [9.61367, -3.248068, 14.714225], [6.155185, 6.683806, 15.080827], [10.547862, 5.158288, 12.670322], [7.122768, 0.474321, 12.738067], [6.49752, 4.595471, 12.736519], [2.972474, -0.132807, 12.765311], [5.254911, -1.857656, 12.775595], [6.812271, 2.478024, 10.642736], [6.182025, 6.577183, 10.683396], [8.526565, 4.82623, 10.68386], [5.051435, 0.147051, 10.706687], [7.388454, -1.556914, 10.702074], [2.978458, -0.136021, 8.687856], [5.337985, -1.916579, 8.694745], [10.614807, 5.221673, 8.623374], [7.13808, 0.375317, 8.579669], [6.450569, 4.485706, 8.561618], [5.002101, -0.025126, 6.6458], [7.453749, -1.469856, 6.281769], [3.908337, 8.333161, 6.544505], [6.161344, 6.556889, 6.631206], [8.546603, 4.9385, 6.606199]]}, "relaxed_by_dft_angstrom": {"symbols": ["Au", "Au", "Au", "Au", "Au", "Au", "Au", "Au", "Au", "Au", "Au", "Au", "Au", "Au", "Au", "Au", "Au", "Au", "Au", "Au", "Au", "Au", "Au", "Au", "Au", "Au", "Au", "Au", "Au", "Au", "Au", "Au", "Au", "Au", "Au", "Au", "Au", "Au", "Au", "Au", "Au", "Au", "Au", "Au", "Au", "Au", "Au", "Bi", "Au", "Au", "Au", "Au", "Au", "Au", "Au", "Au", "Au", "Au", "Au", "Au", "Au", "Au", "Au", "Au", "Au", "Au", "Au", "Au", "Au", "Au", "Au", "Au", "Au", "Au", "Au", "Au", "Au", "Au", "Au", "Au", "Au", "Au", "Au", "Au", "Au", "Au", "Au", "Au", "Au", "Au", "Au", "Au", "Au", "Au", "Au", "Au", "Au", "Au", "Au", "Au"], "cell": [[8.748961, -2.91632, 0.0], [2.91632, 8.748961, 0.0], [1.749792, -0.583264, 21.268301]], "positions": [[10.456441, 2.33563, 17.236702], [4.678436, 2.353358, 16.864121], [4.607224, 5.381694, 17.177809], [7.626162, 2.429499, 17.224383], [10.420641, -0.513814, 17.204126], [11.880513, 3.90959, 19.176417], [6.056207, 3.847418, 19.19191], [8.991908, 0.959352, 19.292074], [3.191859, 1.021645, 19.191139], [3.209367, 3.872574, 19.191821], [-0.039399, 0.134465, -0.013786], [10.455053, -0.462157, 21.274787], [10.453784, 2.455763, 21.27241], [2.844963, 3.029669, -0.002124], [2.838976, 5.967574, -0.019044], [1.415887, 1.602074, 2.100203], [10.108588, 1.614874, 2.092931], [10.188994, 4.499422, 2.079245], [4.269457, 4.537613, 1.950756], [7.214134, 1.642102, 2.054225], [2.695494, 3.117054, 4.174803], [3.023269, 6.012259, 4.07117], [5.565613, 3.094281, 3.950009], [8.579083, 0.126886, 4.064144], [8.909418, 3.113198, 4.318115], [2.723808, 1.90138, 14.760398], [10.920497, 3.167599, 14.728806], [4.407163, 4.248399, 14.728692], [6.713053, 2.569678, 14.705784], [9.079434, 0.847063, 15.069464], [4.729439, 2.232308, 12.65298], [4.200025, 6.30353, 12.74954], [9.418384, -1.202654, 12.756988], [8.819459, 2.766679, 12.751626], [11.113449, 1.073641, 12.758661], [9.703259, -3.316088, 10.692345], [9.145757, 0.760501, 10.642244], [2.686652, 1.920262, 10.687332], [10.893439, 3.094256, 10.67685], [4.460742, 4.268431, 10.679825], [8.86593, 2.81617, 8.671257], [2.520474, 3.947592, 8.595475], [4.778383, 2.183262, 8.662901], [4.146917, 6.274334, 8.585894], [9.42515, -1.280011, 8.562323], [10.79831, 3.215356, 6.602275], [4.316551, 4.413306, 6.199216], [6.824182, 2.440894, 6.356638], [9.356037, 0.779706, 6.562564], [2.819231, 1.865865, 6.599403], [4.638558, -0.589125, 17.234533], [10.509871, 5.273314, 16.866639], [7.532508, -0.444182, 17.180307], [1.803528, -0.488647, 17.220879], [7.499557, 5.309614, 17.206872], [6.051284, 0.987808, 19.180504], [8.9857, -1.978718, 19.182382], [6.085184, 6.780687, 19.278389], [9.019296, 3.925661, 19.205314], [9.061666, 6.771172, 19.187509], [5.769661, 3.040007, 0.006107], [7.562372, 5.353882, 21.268002], [4.619856, -0.467639, 21.239125], [8.717622, 5.935815, 0.004635], [5.764971, 0.114212, -0.005554], [7.323467, 4.47685, 2.105907], [4.306344, -1.330847, 2.052659], [4.223461, 1.545593, 2.048186], [7.235226, -1.331046, 1.998919], [4.363148, 7.492159, 2.043746], [8.709842, 6.065754, 4.131828], [5.762905, 0.178202, 4.034167], [11.612823, 5.982942, 4.08863], [5.8258, 5.924277, 4.030446], [2.889107, 0.068225, 4.402906], [8.555659, 4.798333, 14.767578], [5.081776, 0.255654, 14.725612], [7.308045, -1.578814, 14.734276], [9.618248, -3.244077, 14.710841], [6.15564, 6.681231, 15.077568], [10.553065, 5.153036, 12.666992], [7.1202, 0.469979, 12.738122], [6.501223, 4.601287, 12.749627], [2.978548, -0.142202, 12.765449], [5.262382, -1.860068, 12.77982], [6.807729, 2.487921, 10.661121], [6.188816, 6.579598, 10.678324], [8.526603, 4.834996, 10.692729], [5.048139, 0.14417, 10.702902], [7.386955, -1.558299, 10.691206], [2.978432, -0.136853, 8.682645], [5.354843, -1.901216, 8.66995], [10.619698, 5.21498, 8.621079], [7.121071, 0.38868, 8.567908], [6.450689, 4.507582, 8.587611], [4.986191, 0.039837, 6.626901], [7.429829, -1.482691, 6.264696], [3.923723, 8.315639, 6.538348], [6.216495, 6.556522, 6.624478], [8.564761, 4.9271, 6.601707]]}}, {"cell": "Σ5(100) twist boundary with one Bi", "site": "in place of one Au, 0.5 Å from site 4, with like sites only 2.85 Å apart, 12 neighbours at 2.87–3.37 Å and the next at 3.85", "energy_from_the_grain_eV": -0.255, "k_mesh": [4, 4, 2], "energy_eV": -1315594.0223203057, "stress_GPa": [[0.6635, -0.1201, 0.2793], [-0.1201, 0.7175, 0.122], [0.2793, 0.122, -0.6341]], "total_site_moment_bohr_magnetons": 0.0, "start_made_by": "relaxation in the learned potential PET-OMat", "start_angstrom": {"symbols": ["Au", "Au", "Au", "Au", "Au", "Au", "Au", "Au", "Au", "Au", "Au", "Au", "Au", "Au", "Au", "Au", "Au", "Au", "Au", "Au", "Au", "Au", "Au", "Au", "Au", "Au", "Au", "Au", "Au", "Au", "Au", "Au", "Au", "Au", "Au", "Au", "Au", "Au", "Au", "Au", "Au", "Au", "Au", "Au", "Au", "Au", "Au", "Au", "Au", "Au", "Au", "Au", "Au", "Au", "Au", "Au", "Au", "Au", "Au", "Au", "Au", "Au", "Au", "Au", "Au", "Au", "Au", "Au", "Au", "Au", "Au", "Au", "Au", "Au", "Au", "Au", "Au", "Au", "Au", "Au", "Au", "Au", "Au", "Au", "Bi", "Au", "Au", "Au", "Au", "Au", "Au", "Au", "Au", "Au", "Au", "Au", "Au", "Au", "Au", "Au"], "cell": [[8.748961, -2.91632, 0.0], [2.91632, 8.748961, 0.0], [1.749792, -0.583264, 21.268301]], "positions": [[10.262681, 2.263933, 17.23479], [4.463908, 2.343755, 17.063082], [4.420731, 5.272131, 17.204673], [7.390346, 2.171146, 17.270723], [10.230658, -0.672835, 17.069968], [11.768919, 3.747859, 19.257466], [5.93834, 3.738455, 19.209489], [8.908225, 0.799147, 19.287436], [3.055026, 0.869802, 19.211539], [3.053663, 3.724522, 19.192381], [-0.121597, -0.048221, 0.006782], [10.383188, -0.62569, 21.294483], [10.362494, 2.297412, 21.283683], [2.770178, 2.881537, 0.025954], [2.770525, 5.795639, 0.018853], [1.389765, 1.397487, 2.107497], [10.049557, 1.449667, 2.080447], [10.084327, 4.314866, 2.102769], [4.278927, 4.339767, 2.003679], [7.193601, 1.471863, 2.082704], [2.799788, 2.975708, 4.059882], [2.902558, 5.811119, 4.043882], [5.677049, 2.863162, 4.104025], [8.661657, -0.068636, 4.068861], [8.710448, 2.937559, 4.411648], [2.925855, 1.884209, 14.750005], [11.236313, 3.198002, 14.872159], [4.602481, 4.163216, 14.731231], [7.133085, 2.929609, 14.698941], [9.32294, 0.982904, 14.931034], [4.870254, 2.253526, 12.692952], [4.345899, 6.381284, 12.721459], [9.530203, -1.017014, 12.668386], [9.101025, 3.01219, 12.674186], [11.300125, 1.191771, 12.732917], [9.702868, -3.134812, 10.520792], [9.197999, 0.956488, 10.609933], [2.74688, 2.149119, 10.555099], [11.00179, 3.248642, 10.591088], [4.517378, 4.397372, 10.634377], [8.855339, 2.964766, 8.62709], [2.466166, 4.136982, 8.498066], [4.780119, 2.455874, 8.525054], [4.185858, 6.397917, 8.480843], [9.354514, -1.073093, 8.509229], [10.804231, 3.33363, 6.549357], [4.377429, 4.407852, 6.19563], [6.8161, 2.66138, 6.548356], [9.167127, 0.972923, 6.505805], [2.661403, 2.024655, 6.56281], [4.473921, -0.741774, 17.198793], [10.498425, 5.218594, 17.054713], [7.33196, -0.631194, 17.305068], [1.658856, -0.635207, 17.282432], [7.420607, 5.049966, 17.101431], [5.898805, 0.813269, 19.268528], [8.88606, -2.088481, 19.245179], [6.000775, 6.613725, 19.264528], [8.868298, 3.744909, 19.211536], [8.883257, 6.575963, 19.228798], [5.686723, 2.854639, 0.016049], [7.461167, 5.180531, 21.292834], [4.527716, -0.632699, 21.288789], [8.610688, 5.782404, 0.039005], [5.67823, -0.051133, 0.025088], [7.221651, 4.308559, 2.113631], [4.218016, -1.479618, 2.092948], [4.242799, 1.387486, 2.106368], [7.198802, -1.492022, 2.001269], [4.286552, 7.304443, 2.08128], [8.643275, 5.88811, 4.072366], [5.812583, -0.027486, 4.053568], [11.51675, 5.788243, 4.102038], [5.754167, 5.758632, 4.08347], [2.883057, 0.007313, 4.423378], [8.961399, 4.970535, 14.810102], [5.655759, 0.619426, 15.167317], [7.769304, -1.439236, 14.789985], [9.901191, -3.204081, 14.649349], [6.07563, 6.55857, 15.16546], [10.785733, 5.29962, 12.633912], [7.302088, 0.760225, 12.776776], [6.629716, 4.694709, 12.640506], [2.959555, 0.097797, 12.52071], [5.272868, -1.528116, 13.096577], [6.857231, 2.670345, 10.627583], [6.240996, 6.740297, 10.59136], [8.639115, 5.042606, 10.641812], [5.100214, 0.367459, 10.582021], [7.393299, -1.340438, 10.686645], [3.000524, 0.042746, 8.611374], [5.38754, -1.689919, 8.558932], [10.591088, 5.36782, 8.543217], [7.09649, 0.61522, 8.526356], [6.492793, 4.728741, 8.570507], [4.989663, 0.399809, 6.573189], [7.301447, -1.412571, 6.210869], [3.891216, 8.476028, 6.547908], [6.262108, 6.79012, 6.530828], [8.491889, 4.966376, 6.588409]]}, "relaxed_by_dft_angstrom": {"symbols": ["Au", "Au", "Au", "Au", "Au", "Au", "Au", "Au", "Au", "Au", "Au", "Au", "Au", "Au", "Au", "Au", "Au", "Au", "Au", "Au", "Au", "Au", "Au", "Au", "Au", "Au", "Au", "Au", "Au", "Au", "Au", "Au", "Au", "Au", "Au", "Au", "Au", "Au", "Au", "Au", "Au", "Au", "Au", "Au", "Au", "Au", "Au", "Au", "Au", "Au", "Au", "Au", "Au", "Au", "Au", "Au", "Au", "Au", "Au", "Au", "Au", "Au", "Au", "Au", "Au", "Au", "Au", "Au", "Au", "Au", "Au", "Au", "Au", "Au", "Au", "Au", "Au", "Au", "Au", "Au", "Au", "Au", "Au", "Au", "Bi", "Au", "Au", "Au", "Au", "Au", "Au", "Au", "Au", "Au", "Au", "Au", "Au", "Au", "Au", "Au"], "cell": [[8.748961, -2.91632, 0.0], [2.91632, 8.748961, 0.0], [1.749792, -0.583264, 21.268301]], "positions": [[10.286429, 2.237315, 17.235217], [4.473033, 2.354397, 17.070309], [4.431595, 5.280943, 17.205429], [7.428212, 2.193356, 17.255263], [10.237683, -0.668291, 17.066455], [11.775772, 3.747461, 19.264857], [5.95101, 3.732123, 19.205775], [8.909078, 0.799424, 19.286743], [3.06303, 0.876065, 19.203822], [3.066725, 3.729801, 19.204506], [-0.119003, -0.049495, 0.008197], [10.380876, -0.628933, 21.291006], [10.359384, 2.295157, 21.287319], [2.768211, 2.87864, 0.033192], [2.773176, 5.789781, 0.026477], [1.382591, 1.39434, 2.111721], [10.041691, 1.446931, 2.08488], [10.076044, 4.306951, 2.104362], [4.277057, 4.330894, 2.006096], [7.18585, 1.465905, 2.077141], [2.794723, 2.966697, 4.061494], [2.900864, 5.799292, 4.047989], [5.672978, 2.853936, 4.103552], [8.655488, -0.069621, 4.069531], [8.712218, 2.93188, 4.415263], [2.944962, 1.888761, 14.742437], [11.240159, 3.213305, 14.876131], [4.584037, 4.175299, 14.718955], [7.105289, 2.937015, 14.691275], [9.311032, 0.978848, 14.924534], [4.864419, 2.274866, 12.669509], [4.328525, 6.390128, 12.706248], [9.517639, -1.023648, 12.666016], [9.062465, 3.001906, 12.66903], [11.270909, 1.199991, 12.736179], [9.709992, -3.145339, 10.526933], [9.190143, 0.94962, 10.610303], [2.751751, 2.153658, 10.560424], [10.982523, 3.251268, 10.588175], [4.50949, 4.408647, 10.623447], [8.858448, 2.965691, 8.62679], [2.473873, 4.140722, 8.501741], [4.786809, 2.455133, 8.522965], [4.197748, 6.398666, 8.480154], [9.369067, -1.075181, 8.520333], [10.813099, 3.337109, 6.553792], [4.388358, 4.404996, 6.198715], [6.825722, 2.659825, 6.545444], [9.178006, 0.969359, 6.510425], [2.664958, 2.023004, 6.568777], [4.480317, -0.743366, 17.207178], [10.479033, 5.211325, 17.084985], [7.348427, -0.611628, 17.301448], [1.65984, -0.623261, 17.267845], [7.434021, 5.068956, 17.103416], [5.907375, 0.828956, 19.264698], [8.892741, -2.09737, 19.242251], [5.993237, 6.617631, 19.264761], [8.884928, 3.754713, 19.211336], [8.890666, 6.59577, 19.236391], [5.693008, 2.862743, 0.010436], [7.456541, 5.18548, 21.292552], [4.523126, -0.63177, 21.282994], [8.605127, 5.78343, 0.041921], [5.678899, -0.050796, 0.023693], [7.214961, 4.308561, 2.117894], [4.206605, -1.476023, 2.09073], [4.237381, 1.384415, 2.098226], [7.195828, -1.502058, 1.998358], [4.276175, 7.299523, 2.084962], [8.633724, 5.889339, 4.068812], [5.813501, -0.033715, 4.046109], [11.510855, 5.778412, 4.10651], [5.746182, 5.757139, 4.083459], [2.880284, 0.005794, 4.426753], [8.980897, 4.942604, 14.807862], [5.651172, 0.627335, 15.174783], [7.745981, -1.462171, 14.793448], [9.902496, -3.182798, 14.640741], [6.064904, 6.566846, 15.183783], [10.773868, 5.29379, 12.627318], [7.277174, 0.734486, 12.773131], [6.609424, 4.705585, 12.625474], [2.962257, 0.098594, 12.520469], [5.232506, -1.528653, 13.167591], [6.853224, 2.663452, 10.618924], [6.256661, 6.741936, 10.587171], [8.636992, 5.047484, 10.64336], [5.109083, 0.351948, 10.592668], [7.397598, -1.35253, 10.677891], [3.014205, 0.046603, 8.614559], [5.399238, -1.69079, 8.551442], [10.599977, 5.367961, 8.541364], [7.102308, 0.609636, 8.519025], [6.500885, 4.727537, 8.56319], [5.000482, 0.410022, 6.562839], [7.310865, -1.418185, 6.210475], [3.901386, 8.474721, 6.551693], [6.28189, 6.795297, 6.525721], [8.497943, 4.960292, 6.580324]]}}], "run_times": ["r²SCAN equation of state in the DFT code (1 atoms): 14 s on 16 vCPUs (Intel Xeon).", "vibrations with the learned potential PET-OMat (108 atoms): 68 s on 16 vCPUs (Intel Xeon).", "search for sites, and vibrations, with the learned potential PET-OMat, 4 runs (96 to 108 atoms): 90 to 196 s each on 16 vCPUs (AMD EPYC, Intel Xeon).", "r²SCAN relaxation, 7 runs (96 to 108 atoms): 155 to 346 s each on 16 vCPUs (AMD EPYC, Intel Xeon).", "search for the boundary's structure with the learned potential PET-OMat, 3 runs (96 to 100 atoms): 54 to 71 s each on 16 vCPUs (AMD EPYC, Intel Xeon).", "r²SCAN relaxation, 7 runs (96 to 100 atoms): 173 to 407 s each on 60 vCPUs (AMD EPYC)."]}